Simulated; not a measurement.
{"material": "Pt in hcp Co at 800 K", "family": "solutes at the grain boundaries of liners, plugs and other chip metals", "design": {"metal": "hcp Co", "solute": "Pt", "kelvin": 800}, "subject": "A solute's segregation to high-angle grain boundaries of a metal", "method": "The DFT code: r²SCAN with PAW at 420 eV and Gaussian smearing of 0.2 eV, extrapolated to none, with spin where the host is Co, and a starting spin on solutes that may keep one. One solute lies in a crystal of 96 to 128 atoms, or at one of three high-angle boundaries in a periodic bicrystal of 80 to 112. The learned potential PET-OMat (or PET-MAD, for Ti, and for O and F in Co, Mo and W) picks up to four sites at each, and DFT relaxes them. The boundaries' widths, the harmonic vibrations and the thermal expansion come from such a potential. White and Coghlan's isotherm combines the sites. Each energy is corrected, from DFT's stress, for the strain that the cell would release if the grain could swell or the boundary widen. The boundary's stiffness is the potential's.", "check_against_measurements": {"summary": "No usable free energy of one solute was found measured in any of these metals, so the checks are on others. On fourteen pairs in Cu, Ni, Al, Pt and Nb, the change between two solutes was 0.28 eV off, against 0.46 for predicting no change, and on ten in Fe it was 0.55 against 0.35, mostly since P and S were 1.1 and 0.7 eV too strong, with nearly every large change in the right direction. The measured values were about 0.6 of ours, so the error grows with the strength. Four pairs in hcp metals were checked, which is too few for a verdict. Ca and Y in Mg (−0.37 and −0.25 eV) were near the −0.32 and −0.27 that we derived from single boundaries' profiles (Mouhib 2024, whose own value from the peak is about −0.16, and Robson 2016). Co and Cr in Zr were too strong by 1.2 and 0.5 eV, against tracer diffusion's −0.07 and 0 (Corvalán Moya 2007), and the cause is unchecked. In an as-grown Ru film, which needn't be at equilibrium, one impurity that segregates in our calculation wasn't enriched at the boundaries (Wang and co-workers). Nothing checks the deepest site or the added volume, and the clean boundaries' energies, which the reports print, failed a check against hot metals, by threefold in W and Mo.", "properties": {"free energy of segregation to the boundaries": {"bar": "unchecked", "least_change_taken_as_resolved": "0.7 eV"}}, "failed": {"a clean boundary's energy": "an error in a change of 0.60 in the logarithm, against a bar of 0.30 and 0.50 for predicting no change"}}, "limits": "Three ordered boundaries stand for a polycrystal's. The sites fill independently, so solutes neither attract nor repel one another, beyond their own images 5 to 10 Å away. Whether the solute would dissolve or precipitate isn't tested. A site is set aside if the boundary rebuilds around it and stays so without the solute. In the small cell one grain can slide about 1 Å towards a solute. Such sites are kept, and their number is rough. A solute with no preference comes out near −0.05 eV, since the sites that are counted can make several monolayers. The boundaries in Ti, hcp Co and Au include twins or other boundaries of low energy, since some that are more general rebuild in the potential. r²SCAN in the DFT code gives hcp Co a fault of −75 mJ/m², against a measured 27 (Korner 1983), and magnetises Pd, which is held nonmagnetic here. The causes are unchecked. A solute with spin starts from one state in each cell, and no lower one is sought. In test cells of non-magnetic metals, of which only Cu's had a grain boundary, other starts lowered none by more than 0.13 eV, except Co in Au (0.7 eV). At the twist boundaries of Ti and hcp Co, the k-mesh lacks some of the cell's symmetry along its long axis, which the DFT code may warn of. The effect wasn't measured.", "values": [{"property": "volume that one dissolved atom adds", "value": 5.925, "unit": "Å³"}, {"property": "free energy of segregation to the boundaries", "value": -0.157, "unit": "eV"}, {"property": "segregation energy at the deepest site that was calculated", "value": -0.281, "unit": "eV"}], "free_energy_of_segregation_eV_by_kelvin": {"400": -0.164, "500": -0.159, "600": -0.156, "700": -0.156, "800": -0.157, "900": -0.158}, "report": "Co is hcp here, with a = 2.471 Å, c = 4.017 Å and a bulk modulus of 233 GPa, and is ferromagnetic, with 1.88 µB an atom.\nIn the grain, Pt (in place of one Co, 12 neighbours at 2.52–2.53 Å and the next at 3.50, +0.4 µB) changes the volume by +5.92 Å³, or +56% of one Co atom's. The learned potential PET-OMat relaxed that cell, and r²SCAN relaxed it further.\nThe energy to move one Pt from the grain to each site, without vibrations, so that a negative one attracts it. The learned potential PET-OMat picked and first relaxed these sites, and r²SCAN in the DFT code relaxed them further wherever its forces asked for that. A site's number names a place in that clean boundary, and is the same for every solute in this metal. Its count can take in other sites that are nearly alike.\n  (11-22) twin, clean 0.46 J/m² at 0 K:\n    -0.28 eV, counted as 9.9 sites/nm² (in place of one Co, 0.0 Å from site 3, with like sites only 2.48 Å apart, 12 neighbours at 2.54–2.59 Å and the next at 3.44, +0.4 µB)\n    -0.08 eV, counted as 19.8 sites/nm² (in place of one Co, 0.1 Å from site 1, with like sites only 2.31 Å apart, 11 neighbours at 2.41–2.58 Å and the next at 3.24, +0.4 µB)\n    -0.06 eV, counted as 19.8 sites/nm² (in place of one Co, 0.0 Å from site 2, with like sites only 2.46 Å apart, 12 neighbours at 2.50–2.57 Å and the next at 3.43, +0.4 µB)\n    Sites set aside, since the metal stayed rebuilt in the potential once the solute was gone: 2.\n  (10-13) twin, clean 0.31 J/m² at 0 K:\n    -0.28 eV, counted as 5.3 sites/nm² (in place of one Co, 0.0 Å from site 4, with like sites only 2.47 Å apart, 12 neighbours at 2.53–2.59 Å and the next at 3.49, +0.4 µB)\n    -0.07 eV, counted as 21.4 sites/nm² (in place of one Co, 0.0 Å from site 7, with like sites only 2.45 Å apart, 12 neighbours at 2.48–2.60 Å and the next at 3.43, +0.4 µB)\n    -0.00 eV, counted as 10.7 sites/nm² (in place of one Co, 0.0 Å from site 9, with like sites only 2.47 Å apart, 12 neighbours at 2.50–2.54 Å and the next at 3.46, +0.4 µB)\n  Σ7(0001) twist, clean 0.39 J/m² at 0 K:\n    +0.08 eV, counted as 37.8 sites/nm² (in place of one Co, 0.0 Å from site 4, with like sites only 2.50 Å apart, 12 neighbours at 2.50–2.55 Å and the next at 3.39, +0.4 µB)\n    +0.20 eV, counted as 16.2 sites/nm² (in place of one Co, 0.1 Å from site 1, with like sites only 2.26 Å apart, 13 neighbours at 2.38–3.02 Å and the next at 3.42, +0.4 µB)\n    +0.23 eV, counted as 5.4 sites/nm² (in place of one Co, 0.0 Å from site 3, 12 neighbours at 2.48–2.55 Å and the next at 3.50, +0.4 µB)\nTo the three boundaries together, at 800 K and a quarter of a monolayer, the free energy of segregation is -0.16 eV. It would be -0.17 without the vibrations and thermal expansion, which are the learned potential's, on the structures that it relaxed.\nThe isotherm gives every solute a lone atom's energy, even on neighbouring sites. If only every second one could fill where like sites are marked as close, and no site but those listed, the free energy would be -0.12 eV.", "cells": [{"cell": "clean grain", "dft_version": "0.2.0", "k_mesh": [7, 7, 5], "energy_eV": -492626.2541884353, "stress_GPa": [[-0.0817, 0.0, -0.0], [0.0, -0.0817, -0.0], [-0.0, -0.0, -0.3744]], "total_site_moment_bohr_magnetons": 180.86, "start_made_by": "the ideal lattice", "start_angstrom": {"symbols": ["Co", "Co", "Co", "Co", "Co", "Co", "Co", "Co", "Co", "Co", "Co", "Co", "Co", "Co", "Co", "Co", "Co", "Co", "Co", "Co", "Co", "Co", "Co", "Co", "Co", "Co", "Co", "Co", "Co", "Co", "Co", "Co", "Co", "Co", "Co", "Co", "Co", "Co", "Co", "Co", "Co", "Co", "Co", "Co", "Co", "Co", "Co", "Co", "Co", "Co", "Co", "Co", "Co", "Co", "Co", "Co", "Co", "Co", "Co", "Co", "Co", "Co", "Co", "Co", "Co", "Co", "Co", "Co", "Co", "Co", "Co", "Co", "Co", "Co", "Co", "Co", "Co", "Co", "Co", "Co", "Co", "Co", "Co", "Co", "Co", "Co", "Co", "Co", "Co", "Co", "Co", "Co", "Co", "Co", "Co", "Co"], "cell": [[9.8848, 0.0, 0.0], [-4.9424, 8.560488, 0.0], [0.0, 0.0, 12.0507]], "positions": [[0.0, 0.0, 0.0], [0.0, 1.426748, 2.00845], [0.0, 0.0, 4.0169], [0.0, 1.426748, 6.02535], [0.0, 0.0, 8.0338], [0.0, 1.426748, 10.04225], [-1.2356, 2.140122, 0.0], [-1.2356, 3.56687, 2.00845], [-1.2356, 2.140122, 4.0169], [-1.2356, 3.56687, 6.02535], [-1.2356, 2.140122, 8.0338], [-1.2356, 3.56687, 10.04225], [-2.4712, 4.280244, 0.0], [-2.4712, 5.706992, 2.00845], [-2.4712, 4.280244, 4.0169], [-2.4712, 5.706992, 6.02535], [-2.4712, 4.280244, 8.0338], [-2.4712, 5.706992, 10.04225], [-3.7068, 6.420366, 0.0], [-3.7068, 7.847114, 2.00845], [-3.7068, 6.420366, 4.0169], [-3.7068, 7.847114, 6.02535], [-3.7068, 6.420366, 8.0338], [-3.7068, 7.847114, 10.04225], [2.4712, 0.0, 0.0], [2.4712, 1.426748, 2.00845], [2.4712, 0.0, 4.0169], [2.4712, 1.426748, 6.02535], [2.4712, 0.0, 8.0338], [2.4712, 1.426748, 10.04225], [1.2356, 2.140122, 0.0], [1.2356, 3.56687, 2.00845], [1.2356, 2.140122, 4.0169], [1.2356, 3.56687, 6.02535], [1.2356, 2.140122, 8.0338], [1.2356, 3.56687, 10.04225], [0.0, 4.280244, 0.0], [0.0, 5.706992, 2.00845], [0.0, 4.280244, 4.0169], [0.0, 5.706992, 6.02535], [0.0, 4.280244, 8.0338], [0.0, 5.706992, 10.04225], [-1.2356, 6.420366, 0.0], [-1.2356, 7.847114, 2.00845], [-1.2356, 6.420366, 4.0169], [-1.2356, 7.847114, 6.02535], [-1.2356, 6.420366, 8.0338], [-1.2356, 7.847114, 10.04225], [4.9424, 0.0, 0.0], [4.9424, 1.426748, 2.00845], [4.9424, 0.0, 4.0169], [4.9424, 1.426748, 6.02535], [4.9424, 0.0, 8.0338], [4.9424, 1.426748, 10.04225], [3.7068, 2.140122, 0.0], [3.7068, 3.56687, 2.00845], [3.7068, 2.140122, 4.0169], [3.7068, 3.56687, 6.02535], [3.7068, 2.140122, 8.0338], [3.7068, 3.56687, 10.04225], [2.4712, 4.280244, 0.0], [2.4712, 5.706992, 2.00845], [2.4712, 4.280244, 4.0169], [2.4712, 5.706992, 6.02535], [2.4712, 4.280244, 8.0338], [2.4712, 5.706992, 10.04225], [1.2356, 6.420366, 0.0], [1.2356, 7.847114, 2.00845], [1.2356, 6.420366, 4.0169], [1.2356, 7.847114, 6.02535], [1.2356, 6.420366, 8.0338], [1.2356, 7.847114, 10.04225], [7.4136, 0.0, 0.0], [7.4136, 1.426748, 2.00845], [7.4136, 0.0, 4.0169], [7.4136, 1.426748, 6.02535], [7.4136, 0.0, 8.0338], [7.4136, 1.426748, 10.04225], [6.178, 2.140122, 0.0], [6.178, 3.56687, 2.00845], [6.178, 2.140122, 4.0169], [6.178, 3.56687, 6.02535], [6.178, 2.140122, 8.0338], [6.178, 3.56687, 10.04225], [4.9424, 4.280244, 0.0], [4.9424, 5.706992, 2.00845], [4.9424, 4.280244, 4.0169], [4.9424, 5.706992, 6.02535], [4.9424, 4.280244, 8.0338], [4.9424, 5.706992, 10.04225], [3.7068, 6.420366, 0.0], [3.7068, 7.847114, 2.00845], [3.7068, 6.420366, 4.0169], [3.7068, 7.847114, 6.02535], [3.7068, 6.420366, 8.0338], [3.7068, 7.847114, 10.04225]]}, "relaxed_by_dft_angstrom": {"symbols": ["Co", "Co", "Co", "Co", "Co", "Co", "Co", "Co", "Co", "Co", "Co", "Co", "Co", "Co", "Co", "Co", "Co", "Co", "Co", "Co", "Co", "Co", "Co", "Co", "Co", "Co", "Co", "Co", "Co", "Co", "Co", "Co", "Co", "Co", "Co", "Co", "Co", "Co", "Co", "Co", "Co", "Co", "Co", "Co", "Co", "Co", "Co", "Co", "Co", "Co", "Co", "Co", "Co", "Co", "Co", "Co", "Co", "Co", "Co", "Co", "Co", "Co", "Co", "Co", "Co", "Co", "Co", "Co", "Co", "Co", "Co", "Co", "Co", "Co", "Co", "Co", "Co", "Co", "Co", "Co", "Co", "Co", "Co", "Co", "Co", "Co", "Co", "Co", "Co", "Co", "Co", "Co", "Co", "Co", "Co", "Co"], "cell": [[9.8848, 0.0, 0.0], [-4.9424, 8.560488, 0.0], [0.0, 0.0, 12.0507]], "positions": [[-0.0, 0.0, -0.0], [-0.0, 1.426748, 2.00845], [-0.0, 0.0, 4.0169], [-0.0, 1.426748, 6.02535], [-0.0, 0.0, 8.0338], [-0.0, 1.426748, 10.04225], [-1.2356, 2.140122, -0.0], [-1.2356, 3.56687, 2.00845], [-1.2356, 2.140122, 4.0169], [-1.2356, 3.56687, 6.02535], [-1.2356, 2.140122, 8.0338], [-1.2356, 3.56687, 10.04225], [-2.4712, 4.280244, -0.0], [-2.4712, 5.706992, 2.00845], [-2.4712, 4.280244, 4.0169], [-2.4712, 5.706992, 6.02535], [-2.4712, 4.280244, 8.0338], [-2.4712, 5.706992, 10.04225], [-3.7068, 6.420366, -0.0], [-3.7068, 7.847114, 2.00845], [-3.7068, 6.420366, 4.0169], [-3.7068, 7.847114, 6.02535], [-3.7068, 6.420366, 8.0338], [-3.7068, 7.847114, 10.04225], [2.4712, 0.0, -0.0], [2.4712, 1.426748, 2.00845], [2.4712, 0.0, 4.0169], [2.4712, 1.426748, 6.02535], [2.4712, 0.0, 8.0338], [2.4712, 1.426748, 10.04225], [1.2356, 2.140122, -0.0], [1.2356, 3.56687, 2.00845], [1.2356, 2.140122, 4.0169], [1.2356, 3.56687, 6.02535], [1.2356, 2.140122, 8.0338], [1.2356, 3.56687, 10.04225], [-0.0, 4.280244, -0.0], [-0.0, 5.706992, 2.00845], [-0.0, 4.280244, 4.0169], [-0.0, 5.706992, 6.02535], [-0.0, 4.280244, 8.0338], [-0.0, 5.706992, 10.04225], [-1.2356, 6.420366, -0.0], [-1.2356, 7.847114, 2.00845], [-1.2356, 6.420366, 4.0169], [-1.2356, 7.847114, 6.02535], [-1.2356, 6.420366, 8.0338], [-1.2356, 7.847114, 10.04225], [4.9424, 0.0, -0.0], [4.9424, 1.426748, 2.00845], [4.9424, 0.0, 4.0169], [4.9424, 1.426748, 6.02535], [4.9424, 0.0, 8.0338], [4.9424, 1.426748, 10.04225], [3.7068, 2.140122, -0.0], [3.7068, 3.56687, 2.00845], [3.7068, 2.140122, 4.0169], [3.7068, 3.56687, 6.02535], [3.7068, 2.140122, 8.0338], [3.7068, 3.56687, 10.04225], [2.4712, 4.280244, -0.0], [2.4712, 5.706992, 2.00845], [2.4712, 4.280244, 4.0169], [2.4712, 5.706992, 6.02535], [2.4712, 4.280244, 8.0338], [2.4712, 5.706992, 10.04225], [1.2356, 6.420366, -0.0], [1.2356, 7.847114, 2.00845], [1.2356, 6.420366, 4.0169], [1.2356, 7.847114, 6.02535], [1.2356, 6.420366, 8.0338], [1.2356, 7.847114, 10.04225], [7.4136, 0.0, -0.0], [7.4136, 1.426748, 2.00845], [7.4136, 0.0, 4.0169], [7.4136, 1.426748, 6.02535], [7.4136, 0.0, 8.0338], [7.4136, 1.426748, 10.04225], [6.178, 2.140122, -0.0], [6.178, 3.56687, 2.00845], [6.178, 2.140122, 4.0169], [6.178, 3.56687, 6.02535], [6.178, 2.140122, 8.0338], [6.178, 3.56687, 10.04225], [4.9424, 4.280244, -0.0], [4.9424, 5.706992, 2.00845], [4.9424, 4.280244, 4.0169], [4.9424, 5.706992, 6.02535], [4.9424, 4.280244, 8.0338], [4.9424, 5.706992, 10.04225], [3.7068, 6.420366, -0.0], [3.7068, 7.847114, 2.00845], [3.7068, 6.420366, 4.0169], [3.7068, 7.847114, 6.02535], [3.7068, 6.420366, 8.0338], [3.7068, 7.847114, 10.04225]]}}, {"cell": "grain with one Pt", "site": "in place of one Co, 12 neighbours at 2.52–2.53 Å and the next at 3.50, +0.4 µB", "energy_from_the_grain_eV": 0.0, "dft_version": "0.2.0", "k_mesh": [7, 7, 5], "energy_eV": -500031.7508015525, "stress_GPa": [[-1.5385, 0.0, -0.0], [0.0, -1.5385, -0.0], [-0.0, -0.0, -1.5151]], "total_site_moment_bohr_magnetons": 179.54, "start_made_by": "relaxation in the learned potential PET-OMat", "start_angstrom": {"symbols": ["Pt", "Co", "Co", "Co", "Co", "Co", "Co", "Co", "Co", "Co", "Co", "Co", "Co", "Co", "Co", "Co", "Co", "Co", "Co", "Co", "Co", "Co", "Co", "Co", "Co", "Co", "Co", "Co", "Co", "Co", "Co", "Co", "Co", "Co", "Co", "Co", "Co", "Co", "Co", "Co", "Co", "Co", "Co", "Co", "Co", "Co", "Co", "Co", "Co", "Co", "Co", "Co", "Co", "Co", "Co", "Co", "Co", "Co", "Co", "Co", "Co", "Co", "Co", "Co", "Co", "Co", "Co", "Co", "Co", "Co", "Co", "Co", "Co", "Co", "Co", "Co", "Co", "Co", "Co", "Co", "Co", "Co", "Co", "Co", "Co", "Co", "Co", "Co", "Co", "Co", "Co", "Co", "Co", "Co", "Co", "Co"], "cell": [[9.8848, 0.0, 0.0], [-4.9424, 8.560488, 0.0], [0.0, 0.0, 12.0507]], "positions": [[0.000944, 0.003896, 0.004883], [0.000944, 1.460251, 2.064316], [0.000944, 0.003896, 4.039639], [0.000944, 1.434333, 6.030233], [0.000944, 0.003896, 8.020827], [0.000944, 1.460251, 9.99615], [-1.255444, 2.190385, 0.004883], [-1.235851, 3.576709, 2.019362], [-1.23952, 2.147448, 4.029075], [-1.234569, 3.57332, 6.030233], [-1.23952, 2.147448, 8.031391], [-1.235851, 3.576709, 10.041104], [-2.469787, 4.284411, 0.004883], [-2.465707, 5.706882, 2.019362], [-2.471295, 4.28354, 4.024848], [-2.468001, 5.709688, 6.030233], [-2.471295, 4.28354, 8.035618], [-2.465707, 5.706882, 10.041104], [-3.676095, 6.383076, 0.004883], [-3.680216, 7.836207, 2.064316], [-3.705318, 6.418336, 4.029075], [-3.702661, 7.849166, 6.030233], [-3.705318, 6.418336, 8.031391], [-3.680216, 7.836207, 9.99615], [2.522693, -0.001284, 0.004883], [2.477069, 1.433488, 2.016719], [2.477546, 0.006394, 4.029075], [2.474305, 1.431892, 6.030233], [2.477546, 0.006394, 8.031391], [2.477069, 1.433488, 10.043747], [1.257333, 2.190385, 0.004883], [1.237739, 3.576709, 2.019362], [1.241408, 2.147448, 4.029075], [1.236457, 3.57332, 6.030233], [1.241408, 2.147448, 8.031391], [1.237739, 3.576709, 10.041104], [0.000944, 4.290428, 0.004883], [0.000944, 5.710888, 2.016588], [0.000944, 4.28464, 4.024775], [0.000944, 5.710888, 6.030233], [0.000944, 4.28464, 8.035691], [0.000944, 5.710888, 10.043878], [-1.229211, 6.421119, 0.004883], [-1.228912, 7.849074, 2.019362], [-1.234223, 6.424012, 4.024775], [-1.232489, 7.849658, 6.030233], [-1.234223, 6.424012, 8.035691], [-1.228912, 7.849074, 10.041104], [4.943344, 0.003355, 0.004883], [4.943344, 1.429695, 2.013803], [4.943344, 0.005096, 4.024848], [4.943344, 1.431053, 6.030233], [4.943344, 0.005096, 8.035618], [4.943344, 1.429695, 10.046663], [3.712127, 2.146549, 0.004883], [3.706921, 3.571241, 2.013803], [3.709347, 2.144944, 4.021524], [3.708098, 3.570562, 6.030233], [3.709347, 2.144944, 8.038942], [3.706921, 3.571241, 10.046663], [2.471675, 4.284411, 0.004883], [2.467595, 5.706882, 2.019362], [2.473183, 4.28354, 4.024848], [2.469889, 5.709688, 6.030233], [2.473183, 4.28354, 8.035618], [2.467595, 5.706882, 10.041104], [1.231099, 6.421119, 0.004883], [1.2308, 7.849074, 2.019362], [1.236111, 6.424012, 4.024775], [1.234377, 7.849658, 6.030233], [1.236111, 6.424012, 8.035691], [1.2308, 7.849074, 10.041104], [7.363995, -0.001284, 0.004883], [7.40962, 1.433488, 2.016719], [7.409142, 0.006394, 4.029075], [7.412384, 1.431892, 6.030233], [7.409142, 0.006394, 8.031391], [7.40962, 1.433488, 10.043747], [6.174561, 2.146549, 0.004883], [6.179767, 3.571241, 2.013803], [6.177341, 2.144944, 4.021524], [6.17859, 3.570562, 6.030233], [6.177341, 2.144944, 8.038942], [6.179767, 3.571241, 10.046663], [4.943344, 4.27908, 0.004883], [4.943344, 5.705202, 2.016719], [4.943344, 4.28229, 4.021524], [4.943344, 5.708394, 6.030233], [4.943344, 4.28229, 8.038942], [4.943344, 5.705202, 10.043747], [3.677983, 6.383076, 0.004883], [3.682104, 7.836207, 2.064316], [3.707206, 6.418336, 4.029075], [3.704549, 7.849166, 6.030233], [3.707206, 6.418336, 8.031391], [3.682104, 7.836207, 9.99615]]}, "relaxed_by_dft_angstrom": {"symbols": ["Pt", "Co", "Co", "Co", "Co", "Co", "Co", "Co", "Co", "Co", "Co", "Co", "Co", "Co", "Co", "Co", "Co", "Co", "Co", "Co", "Co", "Co", "Co", "Co", "Co", "Co", "Co", "Co", "Co", "Co", "Co", "Co", "Co", "Co", "Co", "Co", "Co", "Co", "Co", "Co", "Co", "Co", "Co", "Co", "Co", "Co", "Co", "Co", "Co", "Co", "Co", "Co", "Co", "Co", "Co", "Co", "Co", "Co", "Co", "Co", "Co", "Co", "Co", "Co", "Co", "Co", "Co", "Co", "Co", "Co", "Co", "Co", "Co", "Co", "Co", "Co", "Co", "Co", "Co", "Co", "Co", "Co", "Co", "Co", "Co", "Co", "Co", "Co", "Co", "Co", "Co", "Co", "Co", "Co", "Co", "Co"], "cell": [[9.8848, 0.0, 0.0], [-4.9424, 8.560488, 0.0], [0.0, 0.0, 12.0507]], "positions": [[0.000944, 0.003896, 0.004883], [0.000944, 1.463057, 2.061006], [0.000944, 0.003896, 4.044781], [0.000944, 1.436353, 6.030233], [0.000944, 0.003896, 8.015685], [0.000944, 1.463057, 9.99946], [-1.254514, 2.195961, 0.004883], [-1.236169, 3.578464, 2.019059], [-1.241413, 2.146599, 4.025964], [-1.234658, 3.574888, 6.030233], [-1.241413, 2.146599, 8.034502], [-1.236169, 3.578464, 10.041407], [-2.472391, 4.282908, 0.004883], [-2.464346, 5.70573, 2.019059], [-2.471679, 4.283319, 4.024339], [-2.466688, 5.708826, 6.030233], [-2.471679, 4.283319, 8.036127], [-2.464346, 5.70573, 10.041407], [-3.670801, 6.381094, 0.004883], [-3.677786, 7.834804, 2.061006], [-3.707, 6.41712, 4.025964], [-3.700913, 7.848156, 6.030233], [-3.707, 6.41712, 8.034502], [-3.677786, 7.834804, 9.99946], [2.527056, -0.004877, 0.004883], [2.478123, 1.434096, 2.015765], [2.477758, 0.008458, 4.025964], [2.473479, 1.431415, 6.030233], [2.477758, 0.008458, 8.034502], [2.478123, 1.434096, 10.044701], [1.256402, 2.195961, 0.004883], [1.238057, 3.578464, 2.019059], [1.243301, 2.146599, 4.025964], [1.236546, 3.574888, 6.030233], [1.243301, 2.146599, 8.034502], [1.238057, 3.578464, 10.041407], [0.000944, 4.296037, 0.004883], [0.000944, 5.710888, 2.02115], [0.000944, 4.283375, 4.027117], [0.000944, 5.710888, 6.030233], [0.000944, 4.283375, 8.033349], [0.000944, 5.710888, 10.039316], [-1.224353, 6.418314, 0.004883], [-1.227234, 7.848472, 2.019059], [-1.235319, 6.424645, 4.027117], [-1.231086, 7.848951, 6.030233], [-1.235319, 6.424645, 8.033349], [-1.227234, 7.848472, 10.041407], [4.943344, 0.006362, 0.004883], [4.943344, 1.430514, 2.013474], [4.943344, 0.00554, 4.024339], [4.943344, 1.430826, 6.030233], [4.943344, 0.00554, 8.036127], [4.943344, 1.430514, 10.046992], [3.713334, 2.147246, 0.004883], [3.707631, 3.570832, 2.013474], [3.71007, 2.145361, 4.020957], [3.707901, 3.570676, 6.030233], [3.71007, 2.145361, 8.039509], [3.707631, 3.570832, 10.046992], [2.474279, 4.282908, 0.004883], [2.466234, 5.70573, 2.019059], [2.473567, 4.283319, 4.024339], [2.468576, 5.708826, 6.030233], [2.473567, 4.283319, 8.036127], [2.466234, 5.70573, 10.041407], [1.226241, 6.418314, 0.004883], [1.229122, 7.848472, 2.019059], [1.237207, 6.424645, 4.027117], [1.232974, 7.848951, 6.030233], [1.237207, 6.424645, 8.033349], [1.229122, 7.848472, 10.041407], [7.359632, -0.004877, 0.004883], [7.408565, 1.434096, 2.015765], [7.40893, 0.008458, 4.025964], [7.413209, 1.431415, 6.030233], [7.40893, 0.008458, 8.034502], [7.408565, 1.434096, 10.044701], [6.173354, 2.147246, 0.004883], [6.179057, 3.570832, 2.013474], [6.176618, 2.145361, 4.020957], [6.178787, 3.570676, 6.030233], [6.176618, 2.145361, 8.039509], [6.179057, 3.570832, 10.046992], [4.943344, 4.277686, 0.004883], [4.943344, 5.703985, 2.015765], [4.943344, 4.281455, 4.020957], [4.943344, 5.709347, 6.030233], [4.943344, 4.281455, 8.039509], [4.943344, 5.703985, 10.044701], [3.67269, 6.381094, 0.004883], [3.679674, 7.834804, 2.061006], [3.708888, 6.41712, 4.025964], [3.702801, 7.848156, 6.030233], [3.708888, 6.41712, 8.034502], [3.679674, 7.834804, 9.99946]]}}, {"cell": "clean (11-22) twin boundary", "dft_version": "0.2.0", "k_mesh": [5, 5, 2], "energy_eV": -410519.5424346271, "stress_GPa": [[1.3604, -0.0, -0.0], [-0.0, 0.4799, -0.1752], [-0.0, -0.1752, 0.0908]], "total_site_moment_bohr_magnetons": 152.52, "start_made_by": "relaxation in the learned potential PET-OMat", "start_angstrom": {"symbols": ["Co", "Co", "Co", "Co", "Co", "Co", "Co", "Co", "Co", "Co", "Co", "Co", "Co", "Co", "Co", "Co", "Co", "Co", "Co", "Co", "Co", "Co", "Co", "Co", "Co", "Co", "Co", "Co", "Co", "Co", "Co", "Co", "Co", "Co", "Co", "Co", "Co", "Co", "Co", "Co", "Co", "Co", "Co", "Co", "Co", "Co", "Co", "Co", "Co", "Co", "Co", "Co", "Co", "Co", "Co", "Co", "Co", "Co", "Co", "Co", "Co", "Co", "Co", "Co", "Co", "Co", "Co", "Co", "Co", "Co", "Co", "Co", "Co", "Co", "Co", "Co", "Co", "Co", "Co", "Co"], "cell": [[4.280244, 4.716176, -0.0], [-4.280244, 4.716176, -0.0], [0.0, 0.786029, 21.322806]], "positions": [[0.723944, 2.575243, 16.57412], [1.429356, 4.933331, 16.57412], [-1.423323, 6.639956, 17.659697], [-0.703622, 8.998044, 17.659697], [-3.556902, 5.983425, 18.693677], [1.429957, 3.625337, 18.693677], [2.86173, 5.321001, 19.757704], [-0.70843, 7.679089, 19.757704], [0.722395, 4.665199, 20.803039], [-2.849339, 7.023287, 20.803039], [2.862517, 3.218918, 0.538792], [-0.709217, 5.577006, 0.538792], [0.721608, 2.563116, 1.584127], [-2.848552, 4.921204, 1.584127], [-1.41678, 6.616868, 2.648154], [3.570079, 4.25878, 2.648154], [0.716799, 1.244161, 3.682134], [1.4365, 3.602249, 3.682134], [-1.416178, 5.308874, 4.767712], [-0.710766, 7.666962, 4.767712], [3.580911, 5.60091, 15.579038], [-1.427612, 7.958998, 15.579038], [0.703545, 3.863299, 14.423604], [-2.830489, 6.221387, 14.423604], [-1.425213, 7.945922, 13.262714], [-0.701731, 5.587834, 13.262714], [0.724181, 2.568097, 12.275909], [1.429119, 4.926185, 12.275909], [-1.421159, 6.626844, 11.177672], [-0.705785, 8.984932, 11.177672], [0.718963, 1.257273, 10.164159], [1.434337, 3.615361, 10.164159], [-1.415941, 5.31602, 9.065922], [-0.711003, 7.674108, 9.065922], [0.714909, 4.65437, 8.079118], [1.438391, 2.296283, 8.079118], [2.843667, 4.020818, 6.918227], [-0.690367, 6.378906, 6.918227], [1.440789, 2.283207, 5.762793], [-3.567734, 4.641295, 5.762793], [0.723944, 7.291419, 16.57412], [-2.850888, 4.933331, 16.57412], [2.856921, 6.639956, 17.659697], [-0.703622, 4.281868, 17.659697], [0.723342, 5.983425, 18.693677], [1.429957, 8.341513, 18.693677], [-1.418514, 5.321001, 19.757704], [-0.70843, 2.962913, 19.757704], [0.722395, 9.381375, 20.803039], [1.430905, 7.023287, 20.803039], [-1.417727, 3.218918, 0.538792], [-0.709217, 0.86083, 0.538792], [0.721608, 7.279292, 1.584127], [1.431692, 4.921204, 1.584127], [-1.41678, 1.900692, 2.648154], [-0.710165, 4.25878, 2.648154], [0.716799, 5.960337, 3.682134], [-2.843743, 3.602249, 3.682134], [2.864065, 5.308874, 4.767712], [-0.710766, 2.950786, 4.767712], [-0.699333, 5.60091, 15.579038], [-1.427612, 3.242822, 15.579038], [0.703545, 8.579475, 14.423604], [1.449755, 6.221387, 14.423604], [-1.425213, 3.229747, 13.262714], [3.578513, 5.587834, 13.262714], [0.724181, 7.284273, 12.275909], [-2.851125, 4.926185, 12.275909], [2.859085, 6.626844, 11.177672], [-0.705785, 4.268756, 11.177672], [0.718963, 5.973449, 10.164159], [-2.845907, 3.615361, 10.164159], [2.864303, 5.31602, 9.065922], [-0.711003, 2.957932, 9.065922], [-3.565335, 4.65437, 8.079118], [1.438391, 7.012458, 8.079118], [-1.436577, 4.020818, 6.918227], [-0.690367, 1.66273, 6.918227], [1.440789, 6.999383, 5.762793], [0.71251, 4.641295, 5.762793]]}, "relaxed_by_dft_angstrom": {"symbols": ["Co", "Co", "Co", "Co", "Co", "Co", "Co", "Co", "Co", "Co", "Co", "Co", "Co", "Co", "Co", "Co", "Co", "Co", "Co", "Co", "Co", "Co", "Co", "Co", "Co", "Co", "Co", "Co", "Co", "Co", "Co", "Co", "Co", "Co", "Co", "Co", "Co", "Co", "Co", "Co", "Co", "Co", "Co", "Co", "Co", "Co", "Co", "Co", "Co", "Co", "Co", "Co", "Co", "Co", "Co", "Co", "Co", "Co", "Co", "Co", "Co", "Co", "Co", "Co", "Co", "Co", "Co", "Co", "Co", "Co", "Co", "Co", "Co", "Co", "Co", "Co", "Co", "Co", "Co", "Co"], "cell": [[4.280244, 4.716176, 0.0], [-4.280244, 4.716176, 0.0], [0.0, 0.786029, 21.322806]], "positions": [[0.732962, 2.529974, 16.562484], [1.420337, 4.888062, 16.562484], [-1.426936, 6.599823, 17.658093], [-0.700009, 8.957911, 17.658093], [-3.56011, 5.962594, 18.68955], [1.433165, 3.604506, 18.68955], [2.861705, 5.31477, 19.758347], [-0.708406, 7.672858, 19.758347], [0.724321, 4.660887, 20.80102], [-2.851266, 7.018975, 20.80102], [2.864443, 3.22323, 0.540811], [-0.711144, 5.581318, 0.540811], [0.721583, 2.569347, 1.583484], [-2.848528, 4.927435, 1.583484], [-1.419988, 6.637699, 2.652281], [3.573287, 4.279611, 2.652281], [0.713186, 1.284294, 3.683738], [1.440113, 3.642382, 3.683738], [-1.40716, 5.354143, 4.779347], [-0.719785, 7.712231, 4.779347], [3.563577, 5.572901, 15.574572], [-1.410278, 7.930989, 15.574572], [0.697778, 3.814383, 14.421093], [-2.824722, 6.172471, 14.421093], [-1.410593, 7.943969, 13.262418], [-0.716351, 5.585881, 13.262418], [0.733114, 2.537089, 12.284213], [1.420186, 4.895177, 12.284213], [-1.429402, 6.611504, 11.176826], [-0.697543, 8.969592, 11.176826], [0.71072, 1.272613, 10.165005], [1.442579, 3.630701, 10.165005], [-1.407008, 5.347028, 9.057618], [-0.719936, 7.705116, 9.057618], [0.729529, 4.656324, 8.079413], [1.423771, 2.298236, 8.079413], [2.8379, 4.069734, 6.920738], [-0.6846, 6.427822, 6.920738], [1.423455, 2.311216, 5.76726], [-3.5504, 4.669304, 5.76726], [0.732962, 7.24615, 16.562484], [-2.859907, 4.888062, 16.562484], [2.853308, 6.599823, 17.658093], [-0.700009, 4.241735, 17.658093], [0.720134, 5.962594, 18.68955], [1.433165, 8.320682, 18.68955], [-1.418539, 5.31477, 19.758347], [-0.708406, 2.956682, 19.758347], [0.724321, 9.377063, 20.80102], [1.428978, 7.018975, 20.80102], [-1.415801, 3.22323, 0.540811], [-0.711144, 0.865142, 0.540811], [0.721583, 7.285523, 1.583484], [1.431716, 4.927435, 1.583484], [-1.419988, 1.921523, 2.652281], [-0.706957, 4.279611, 2.652281], [0.713186, 6.00047, 3.683738], [-2.840131, 3.642382, 3.683738], [2.873084, 5.354143, 4.779347], [-0.719785, 2.996055, 4.779347], [-0.716667, 5.572901, 15.574572], [-1.410278, 3.214813, 15.574572], [0.697778, 8.530559, 14.421093], [1.455522, 6.172471, 14.421093], [-1.410593, 3.227793, 13.262418], [3.563893, 5.585881, 13.262418], [0.733114, 7.253265, 12.284213], [-2.860058, 4.895177, 12.284213], [2.850842, 6.611504, 11.176826], [-0.697543, 4.253416, 11.176826], [0.71072, 5.988789, 10.165005], [-2.837665, 3.630701, 10.165005], [2.873236, 5.347028, 9.057618], [-0.719936, 2.98894, 9.057618], [-3.550715, 4.656324, 8.079413], [1.423771, 7.014412, 8.079413], [-1.442344, 4.069734, 6.920738], [-0.6846, 1.711646, 6.920738], [1.423455, 7.027392, 5.76726], [0.729844, 4.669304, 5.76726]]}}, {"cell": "(11-22) twin boundary with one Pt", "site": "in place of one Co, 0.0 Å from site 3, with like sites only 2.48 Å apart, 12 neighbours at 2.54–2.59 Å and the next at 3.44, +0.4 µB", "energy_from_the_grain_eV": -0.278, "dft_version": "0.2.0", "k_mesh": [5, 5, 2], "energy_eV": -417925.32351050206, "stress_GPa": [[-0.1974, -0.1229, -0.0083], [-0.1229, -0.8195, -0.0686], [-0.0083, -0.0686, -1.3222]], "total_site_moment_bohr_magnetons": 151.04, "start_made_by": "relaxation in the learned potential PET-OMat", "start_angstrom": {"symbols": ["Co", "Co", "Co", "Co", "Co", "Co", "Co", "Co", "Co", "Co", "Co", "Co", "Co", "Co", "Co", "Co", "Co", "Co", "Co", "Co", "Co", "Co", "Co", "Co", "Co", "Co", "Co", "Co", "Co", "Co", "Co", "Co", "Co", "Co", "Co", "Co", "Co", "Co", "Co", "Co", "Co", "Co", "Co", "Co", "Co", "Co", "Co", "Co", "Co", "Co", "Co", "Co", "Co", "Co", "Co", "Co", "Co", "Co", "Co", "Co", "Co", "Co", "Co", "Pt", "Co", "Co", "Co", "Co", "Co", "Co", "Co", "Co", "Co", "Co", "Co", "Co", "Co", "Co", "Co", "Co"], "cell": [[4.280244, 4.716176, 0.0], [-4.280244, 4.716176, 0.0], [0.0, 0.786029, 21.322806]], "positions": [[0.746596, 2.529907, 16.592765], [1.420557, 4.869736, 16.621543], [-1.422507, 6.600361, 17.685079], [-0.700937, 8.959247, 17.687188], [-3.55885, 5.961761, 18.717302], [1.437395, 3.600158, 18.721765], [2.863058, 5.314209, 19.781808], [-0.704427, 7.672414, 19.781618], [0.725354, 4.658557, 20.82242], [-2.8479, 7.016006, 20.822915], [2.865335, 3.220833, 0.556982], [-0.707443, 5.579849, 0.55707], [0.722164, 2.566837, 1.596306], [-2.84512, 4.9255, 1.595725], [-1.41902, 6.635033, 2.660973], [3.576603, 4.277017, 2.66048], [0.713975, 1.280817, 3.688992], [1.443754, 3.639225, 3.687652], [-1.405597, 5.351568, 4.78066], [-0.71677, 7.710456, 4.779804], [3.616543, 5.56272, 15.608687], [-1.406069, 7.935281, 15.586501], [0.664337, 3.749249, 14.425632], [-2.809765, 6.174698, 14.42654], [-1.406686, 7.957631, 13.261981], [-0.739922, 5.583176, 13.239866], [0.747062, 2.544495, 12.264569], [1.421379, 4.883659, 12.23453], [-1.42499, 6.621208, 11.160212], [-0.697573, 8.979765, 11.158018], [0.712412, 1.281318, 10.147706], [1.447089, 3.634634, 10.142606], [-1.403832, 5.35699, 9.043546], [-0.71602, 7.714138, 9.044442], [0.731619, 4.663899, 8.068371], [1.426249, 2.304885, 8.066932], [2.839049, 4.071507, 6.91459], [-0.680348, 6.430118, 6.91346], [1.427219, 2.306183, 5.763127], [-3.54952, 4.663639, 5.763847], [0.72094, 7.270018, 16.622769], [-2.851844, 4.895054, 16.601014], [2.860567, 6.600912, 17.684047], [-0.693572, 4.239112, 17.692575], [0.724717, 5.962327, 18.719509], [1.437137, 8.320326, 18.719451], [-1.416135, 5.315414, 19.782545], [-0.705569, 2.954626, 19.782482], [0.725131, 9.375427, 20.821825], [1.432432, 7.017201, 20.822268], [-1.414957, 3.221483, 0.557272], [-0.708059, 0.863388, 0.557246], [0.722694, 7.28315, 1.596119], [1.43517, 4.925183, 1.595912], [-1.418903, 1.918657, 2.661091], [-0.703755, 4.277308, 2.660429], [0.7139, 5.996996, 3.688673], [-2.836227, 3.639619, 3.687785], [2.874605, 5.351403, 4.780405], [-0.716619, 2.994432, 4.779788], [-0.742481, 5.560013, 15.608035], [-1.39276, 3.240227, 15.612342], [0.711158, 8.583023, 14.425912], [1.466194, 6.163747, 14.426005], [-1.394032, 3.263458, 13.234993], [3.618017, 5.585663, 13.238887], [0.72056, 7.28531, 12.233935], [-2.851029, 4.909898, 12.25571], [2.858066, 6.622098, 11.161282], [-0.690211, 4.259696, 11.15263], [0.716441, 5.997761, 10.145398], [-2.833286, 3.639322, 10.144628], [2.874913, 5.355485, 9.044344], [-0.717479, 2.995998, 9.043039], [-3.548519, 4.665425, 8.068965], [1.42571, 7.022731, 8.067194], [-1.441504, 4.072188, 6.914409], [-0.681329, 1.713218, 6.913439], [1.427385, 7.022485, 5.762677], [0.731128, 4.663808, 5.763778]]}, "relaxed_by_dft_angstrom": {"symbols": ["Co", "Co", "Co", "Co", "Co", "Co", "Co", "Co", "Co", "Co", "Co", "Co", "Co", "Co", "Co", "Co", "Co", "Co", "Co", "Co", "Co", "Co", "Co", "Co", "Co", "Co", "Co", "Co", "Co", "Co", "Co", "Co", "Co", "Co", "Co", "Co", "Co", "Co", "Co", "Co", "Co", "Co", "Co", "Co", "Co", "Co", "Co", "Co", "Co", "Co", "Co", "Co", "Co", "Co", "Co", "Co", "Co", "Co", "Co", "Co", "Co", "Co", "Co", "Pt", "Co", "Co", "Co", "Co", "Co", "Co", "Co", "Co", "Co", "Co", "Co", "Co", "Co", "Co", "Co", "Co"], "cell": [[4.280244, 4.716176, 0.0], [-4.280244, 4.716176, 0.0], [0.0, 0.786029, 21.322806]], "positions": [[0.750228, 2.52423, 16.593556], [1.412736, 4.863247, 16.622742], [-1.418734, 6.595429, 17.684955], [-0.702695, 8.953357, 17.688736], [-3.559513, 5.95489, 18.719206], [1.439054, 3.587669, 18.725489], [2.862323, 5.30876, 19.784173], [-0.703018, 7.663445, 19.783183], [0.723823, 4.654472, 20.822714], [-2.84681, 7.011496, 20.82473], [2.862986, 3.22135, 0.557986], [-0.706623, 5.579942, 0.558855], [0.719945, 2.569358, 1.595888], [-2.844339, 4.927789, 1.596555], [-1.422738, 6.636787, 2.660378], [3.578002, 4.278365, 2.659501], [0.710903, 1.289846, 3.688794], [1.44398, 3.648325, 3.68876], [-1.407204, 5.360541, 4.781365], [-0.718338, 7.718525, 4.780935], [3.631547, 5.546899, 15.613763], [-1.402957, 7.940235, 15.590769], [0.669047, 3.741452, 14.428004], [-2.794193, 6.181046, 14.427939], [-1.40722, 7.978103, 13.256012], [-0.738928, 5.596435, 13.236863], [0.750138, 2.544422, 12.264859], [1.410237, 4.884769, 12.230849], [-1.422924, 6.618138, 11.15895], [-0.698998, 8.975108, 11.155766], [0.710261, 1.277455, 10.147735], [1.448287, 3.626026, 10.138166], [-1.404639, 5.352416, 9.041364], [-0.717461, 7.707298, 9.039255], [0.7288, 4.652225, 8.070527], [1.42617, 2.293051, 8.067319], [2.835623, 4.079734, 6.912379], [-0.679948, 6.43841, 6.912085], [1.425808, 2.316605, 5.759199], [-3.550969, 4.673791, 5.760364], [0.721289, 7.269329, 16.629268], [-2.850048, 4.889044, 16.61586], [2.862728, 6.596793, 17.677828], [-0.697786, 4.231074, 17.699235], [0.726952, 5.955511, 18.722678], [1.437128, 8.310049, 18.723549], [-1.417551, 5.310263, 19.783341], [-0.705704, 2.946503, 19.785136], [0.722717, 9.373629, 20.825081], [1.432816, 7.012928, 20.824838], [-1.41672, 3.223048, 0.558071], [-0.706987, 0.862575, 0.557922], [0.720384, 7.286178, 1.595553], [1.435381, 4.926586, 1.594642], [-1.422847, 1.920192, 2.659936], [-0.702245, 4.27797, 2.660124], [0.711193, 6.005661, 3.688354], [-2.83638, 3.647776, 3.688455], [2.873486, 5.360384, 4.781464], [-0.717753, 3.002986, 4.781707], [-0.737109, 5.558702, 15.607105], [-1.394397, 3.244747, 15.613299], [0.706428, 8.598485, 14.427727], [1.47703, 6.182582, 14.427027], [-1.396521, 3.272225, 13.240751], [3.634143, 5.578334, 13.231075], [0.720165, 7.290506, 12.231843], [-2.848665, 4.907932, 12.243484], [2.857954, 6.618387, 11.169138], [-0.695657, 4.251125, 11.147715], [0.715331, 5.995279, 10.14158], [-2.833989, 3.632382, 10.140835], [2.873966, 5.352185, 9.039967], [-0.719279, 2.989864, 9.038327], [-3.552641, 4.657109, 8.068995], [1.425479, 7.01206, 8.067046], [-1.444925, 4.081655, 6.912808], [-0.681567, 1.721254, 6.912394], [1.426193, 7.032479, 5.758839], [0.729411, 4.675064, 5.761349]]}}, {"cell": "(11-22) twin boundary with one Pt", "site": "in place of one Co, 0.1 Å from site 1, with like sites only 2.31 Å apart, 11 neighbours at 2.41–2.58 Å and the next at 3.24, +0.4 µB", "energy_from_the_grain_eV": -0.076, "dft_version": "0.2.0", "k_mesh": [5, 5, 2], "energy_eV": -417925.1138432445, "stress_GPa": [[-0.4002, 0.0545, 0.0073], [0.0545, -0.9387, 0.2475], [0.0073, 0.2475, -1.5937]], "total_site_moment_bohr_magnetons": 151.19, "start_made_by": "relaxation in the learned potential PET-OMat", "start_angstrom": {"symbols": ["Co", "Co", "Co", "Co", "Co", "Co", "Co", "Co", "Co", "Co", "Co", "Co", "Co", "Co", "Co", "Co", "Co", "Co", "Co", "Co", "Co", "Co", "Co", "Co", "Co", "Co", "Co", "Co", "Co", "Co", "Co", "Co", "Co", "Co", "Co", "Co", "Co", "Co", "Co", "Co", "Co", "Co", "Co", "Co", "Co", "Co", "Co", "Co", "Co", "Co", "Co", "Co", "Co", "Co", "Co", "Co", "Co", "Co", "Co", "Co", "Co", "Co", "Co", "Co", "Co", "Co", "Co", "Co", "Co", "Co", "Co", "Co", "Co", "Co", "Co", "Pt", "Co", "Co", "Co", "Co"], "cell": [[4.280244, 4.716176, 0.0], [-4.280244, 4.716176, 0.0], [0.0, 0.786029, 21.322806]], "positions": [[0.732803, 2.535564, 16.577103], [1.422105, 4.89448, 16.575802], [-1.426807, 6.606274, 17.668005], [-0.696967, 8.965318, 17.666725], [-3.559397, 5.969931, 18.695154], [1.437261, 3.612332, 18.693549], [2.863474, 5.322133, 19.759896], [-0.703272, 7.681233, 19.757983], [0.726729, 4.668323, 20.797035], [-2.84539, 7.029156, 20.796413], [2.869012, 3.230993, 0.532462], [-0.7033, 5.590481, 0.531318], [0.726323, 2.579942, 1.574798], [-2.841212, 4.942668, 1.566287], [-1.414804, 6.649258, 2.635233], [3.583262, 4.291241, 2.633223], [0.72607, 1.296151, 3.673018], [1.451896, 3.656604, 3.669469], [-1.39875, 5.365408, 4.758445], [-0.712332, 7.725046, 4.757367], [3.565365, 5.580699, 15.594299], [-1.412586, 7.937505, 15.593548], [0.695498, 3.812292, 14.444506], [-2.825844, 6.170892, 14.444881], [-1.412189, 7.929801, 13.288907], [-0.717703, 5.575881, 13.287309], [0.728599, 2.525739, 12.316272], [1.418507, 4.883381, 12.317901], [-1.429599, 6.598241, 11.207146], [-0.696189, 8.962093, 11.216], [0.718876, 1.264328, 10.201076], [1.441884, 3.613132, 10.209515], [-1.400203, 5.328453, 9.078891], [-0.756164, 7.710132, 9.100531], [0.724954, 4.580938, 8.093108], [1.440522, 2.289457, 8.095189], [2.851348, 4.070489, 6.911533], [-0.733402, 6.404649, 6.888536], [1.430328, 2.330619, 5.759235], [-3.53346, 4.678011, 5.760805], [0.732245, 7.251682, 16.576913], [-2.857856, 4.894053, 16.57616], [2.853044, 6.606635, 17.668708], [-0.696642, 4.249066, 17.66623], [0.721019, 5.969231, 18.695106], [1.436949, 8.328661, 18.693587], [-1.416965, 5.32248, 19.759508], [-0.703631, 2.965448, 19.758073], [0.726972, 9.385981, 20.796575], [1.434966, 7.028037, 20.795137], [-1.412382, 3.232057, 0.533382], [-0.704315, 0.876643, 0.531817], [0.727532, 7.294996, 1.567632], [1.441676, 4.935194, 1.565932], [-1.412915, 1.928818, 2.639857], [-0.700027, 4.287383, 2.631327], [0.715419, 6.001547, 3.647008], [-2.832363, 3.662981, 3.650412], [2.896527, 5.353012, 4.756922], [-0.696267, 3.016363, 4.751722], [-0.715618, 5.580566, 15.591721], [-1.412792, 3.220366, 15.593757], [0.695308, 8.528721, 14.443663], [1.454088, 6.170783, 14.443756], [-1.412505, 3.216689, 13.288854], [3.560196, 5.575938, 13.291261], [0.732826, 7.244146, 12.315606], [-2.86071, 4.887246, 12.317783], [2.849847, 6.598369, 11.211384], [-0.70594, 4.238815, 11.209311], [0.696682, 5.951314, 10.225307], [-2.845502, 3.63755, 10.212343], [2.889574, 5.302837, 9.101722], [-0.677456, 2.972982, 9.10279], [-3.562726, 4.714859, 8.094742], [1.409628, 7.005138, 8.047802], [-1.41866, 4.089921, 6.889], [-0.63884, 1.717662, 6.891895], [1.446939, 7.036387, 5.639756], [0.750466, 4.692461, 5.762077]]}, "relaxed_by_dft_angstrom": {"symbols": ["Co", "Co", "Co", "Co", "Co", "Co", "Co", "Co", "Co", "Co", "Co", "Co", "Co", "Co", "Co", "Co", "Co", "Co", "Co", "Co", "Co", "Co", "Co", "Co", "Co", "Co", "Co", "Co", "Co", "Co", "Co", "Co", "Co", "Co", "Co", "Co", "Co", "Co", "Co", "Co", "Co", "Co", "Co", "Co", "Co", "Co", "Co", "Co", "Co", "Co", "Co", "Co", "Co", "Co", "Co", "Co", "Co", "Co", "Co", "Co", "Co", "Co", "Co", "Co", "Co", "Co", "Co", "Co", "Co", "Co", "Co", "Co", "Co", "Co", "Co", "Pt", "Co", "Co", "Co", "Co"], "cell": [[4.280244, 4.716176, 0.0], [-4.280244, 4.716176, 0.0], [0.0, 0.786029, 21.322806]], "positions": [[0.731858, 2.522896, 16.57767], [1.421274, 4.881011, 16.574086], [-1.431942, 6.594643, 17.664706], [-0.695135, 8.953988, 17.667872], [-3.565586, 5.97016, 18.696103], [1.440388, 3.613625, 18.695975], [2.85825, 5.32173, 19.76224], [-0.703616, 7.67736, 19.757644], [0.718713, 4.668062, 20.795408], [-2.846135, 7.029976, 20.793711], [2.862096, 3.239893, 0.529535], [-0.703354, 5.600769, 0.532001], [0.719958, 2.596164, 1.578079], [-2.843301, 4.958446, 1.561265], [-1.42419, 6.66683, 2.631319], [3.57879, 4.301013, 2.627265], [0.721463, 1.320075, 3.677208], [1.452183, 3.684806, 3.674051], [-1.405293, 5.382701, 4.741793], [-0.71305, 7.73585, 4.756673], [3.566946, 5.569659, 15.602475], [-1.413109, 7.928921, 15.595875], [0.693223, 3.796403, 14.450693], [-2.821061, 6.15725, 14.44878], [-1.410639, 7.931189, 13.286949], [-0.714439, 5.590387, 13.280061], [0.734934, 2.524285, 12.323788], [1.414444, 4.885571, 12.324719], [-1.422331, 6.594889, 11.200282], [-0.697917, 8.967119, 11.21624], [0.72968, 1.247318, 10.215083], [1.43529, 3.612255, 10.225709], [-1.376871, 5.302754, 9.077005], [-0.750126, 7.711091, 9.096418], [0.743853, 4.522921, 8.089393], [1.459291, 2.259737, 8.115136], [2.877169, 4.07117, 6.901305], [-0.786296, 6.382562, 6.880444], [1.412346, 2.377224, 5.764626], [-3.508341, 4.691558, 5.76824], [0.728672, 7.237138, 16.575284], [-2.858396, 4.879225, 16.574363], [2.846901, 6.595192, 17.668858], [-0.694606, 4.238546, 17.666295], [0.713997, 5.968884, 18.696215], [1.439145, 8.329522, 18.696489], [-1.42249, 5.322387, 19.760089], [-0.703516, 2.962396, 19.757444], [0.719771, 9.387887, 20.795898], [1.434054, 7.026674, 20.791146], [-1.420144, 3.238585, 0.530122], [-0.705639, 0.89051, 0.532782], [0.722749, 7.308677, 1.56281], [1.443327, 4.946214, 1.561231], [-1.41989, 1.943384, 2.64636], [-0.699509, 4.293974, 2.61927], [0.705765, 6.020756, 3.639704], [-2.840834, 3.69277, 3.6374], [2.90431, 5.370402, 4.766616], [-0.696221, 3.04774, 4.746215], [-0.715438, 5.565692, 15.59225], [-1.414825, 3.207198, 15.601538], [0.692482, 8.513048, 14.447873], [1.458897, 6.158328, 14.446218], [-1.4078, 3.226918, 13.294333], [3.562193, 5.577821, 13.295129], [0.742192, 7.247149, 12.315438], [-2.858521, 4.892264, 12.325056], [2.857388, 6.585799, 11.226252], [-0.710986, 4.232914, 11.204872], [0.704955, 5.948142, 10.230132], [-2.849279, 3.623495, 10.189497], [2.886755, 5.293622, 9.110514], [-0.680801, 2.934079, 9.109139], [-3.566687, 4.710539, 8.112353], [1.405454, 6.976674, 8.018829], [-1.409924, 4.0706, 6.898088], [-0.619427, 1.706475, 6.896738], [1.460492, 7.066015, 5.606844], [0.749052, 4.750391, 5.761504]]}}, {"cell": "(11-22) twin boundary with one Pt", "site": "in place of one Co, 0.0 Å from site 2, with like sites only 2.46 Å apart, 12 neighbours at 2.50–2.57 Å and the next at 3.43, +0.4 µB", "energy_from_the_grain_eV": -0.063, "dft_version": "0.2.0", "k_mesh": [5, 5, 2], "energy_eV": -417925.10517472634, "stress_GPa": [[-0.3263, -0.0125, -0.0188], [-0.0125, -1.0571, 0.0777], [-0.0188, 0.0777, -1.4234]], "total_site_moment_bohr_magnetons": 151.1, "start_made_by": "relaxation in the learned potential PET-OMat", "start_angstrom": {"symbols": ["Co", "Co", "Co", "Co", "Co", "Co", "Co", "Co", "Co", "Co", "Co", "Co", "Co", "Co", "Co", "Co", "Co", "Co", "Co", "Pt", "Co", "Co", "Co", "Co", "Co", "Co", "Co", "Co", "Co", "Co", "Co", "Co", "Co", "Co", "Co", "Co", "Co", "Co", "Co", "Co", "Co", "Co", "Co", "Co", "Co", "Co", "Co", "Co", "Co", "Co", "Co", "Co", "Co", "Co", "Co", "Co", "Co", "Co", "Co", "Co", "Co", "Co", "Co", "Co", "Co", "Co", "Co", "Co", "Co", "Co", "Co", "Co", "Co", "Co", "Co", "Co", "Co", "Co", "Co", "Co"], "cell": [[4.280244, 4.716176, 0.0], [-4.280244, 4.716176, 0.0], [0.0, 0.786029, 21.322806]], "positions": [[0.733898, 2.53401, 16.563903], [1.423343, 4.892676, 16.563216], [-1.426144, 6.604479, 17.655775], [-0.696625, 8.96361, 17.65414], [-3.559545, 5.96845, 18.683331], [1.437228, 3.610153, 18.682035], [2.862903, 5.321289, 19.74767], [-0.704632, 7.67974, 19.746024], [0.7267, 4.665255, 20.785407], [-2.846735, 7.025126, 20.786231], [2.868669, 3.229434, 0.521028], [-0.705486, 5.587855, 0.517995], [0.725509, 2.575582, 1.564148], [-2.848369, 4.934464, 1.562043], [-1.42571, 6.620873, 2.599851], [3.572609, 4.308686, 2.605556], [0.722334, 1.292841, 3.670033], [1.411782, 3.663018, 3.653187], [-1.410537, 5.311846, 4.780452], [-0.713685, 7.718077, 4.795423], [3.566837, 5.578177, 15.579668], [-1.410674, 7.934836, 15.580496], [0.698339, 3.813336, 14.429967], [-2.823021, 6.171128, 14.429785], [-1.409424, 7.937364, 13.275379], [-0.71476, 5.580364, 13.275416], [0.734745, 2.531406, 12.301642], [1.423124, 4.889714, 12.301364], [-1.427948, 6.603871, 11.197394], [-0.6946, 8.961516, 11.198377], [0.71172, 1.263104, 10.191719], [1.445793, 3.622639, 10.187575], [-1.407508, 5.334764, 9.090375], [-0.717806, 7.697179, 9.087251], [0.73369, 4.647523, 8.101626], [1.421993, 2.283944, 8.116265], [2.820988, 4.087539, 6.983633], [-0.693104, 6.395703, 6.982853], [1.367886, 2.320878, 5.807351], [-3.500363, 4.725194, 5.815098], [0.733706, 7.250318, 16.563857], [-2.856691, 4.892824, 16.563374], [2.853648, 6.604795, 17.655652], [-0.696237, 4.246924, 17.654396], [0.721039, 5.967446, 18.683417], [1.436261, 8.326754, 18.68187], [-1.417957, 5.320176, 19.747284], [-0.70452, 2.964651, 19.745841], [0.725597, 9.382916, 20.787218], [1.432841, 7.027438, 20.784972], [-1.413847, 3.230401, 0.523754], [-0.706975, 0.876024, 0.519027], [0.729264, 7.293007, 1.564081], [1.438159, 4.938196, 1.556987], [-1.407407, 1.93303, 2.634897], [-0.700581, 4.284756, 2.626389], [0.746762, 5.980421, 3.652598], [-2.798252, 3.659638, 3.661649], [2.880227, 5.41421, 4.784004], [-0.705072, 3.008558, 4.776526], [-0.713692, 5.578321, 15.579663], [-1.410614, 3.218811, 15.580691], [0.69831, 8.529008, 14.430228], [1.457849, 6.170617, 14.429893], [-1.409115, 3.220209, 13.275581], [3.566257, 5.580004, 13.27497], [0.733378, 7.24643, 12.302109], [-2.85651, 4.888249, 12.302047], [2.851523, 6.604728, 11.199049], [-0.693621, 4.245465, 11.199349], [0.71164, 5.978508, 10.186071], [-2.835654, 3.618525, 10.191425], [2.877366, 5.341366, 9.089941], [-0.716933, 2.982496, 9.086395], [-3.54286, 4.64319, 8.114434], [1.427996, 7.004403, 8.106182], [-1.419092, 4.057835, 6.946771], [-0.684579, 1.70659, 6.956801], [1.477637, 7.033735, 5.797818], [0.740368, 4.693661, 5.77712]]}, "relaxed_by_dft_angstrom": {"symbols": ["Co", "Co", "Co", "Co", "Co", "Co", "Co", "Co", "Co", "Co", "Co", "Co", "Co", "Co", "Co", "Co", "Co", "Co", "Co", "Pt", "Co", "Co", "Co", "Co", "Co", "Co", "Co", "Co", "Co", "Co", "Co", "Co", "Co", "Co", "Co", "Co", "Co", "Co", "Co", "Co", "Co", "Co", "Co", "Co", "Co", "Co", "Co", "Co", "Co", "Co", "Co", "Co", "Co", "Co", "Co", "Co", "Co", "Co", "Co", "Co", "Co", "Co", "Co", "Co", "Co", "Co", "Co", "Co", "Co", "Co", "Co", "Co", "Co", "Co", "Co", "Co", "Co", "Co", "Co", "Co"], "cell": [[4.280244, 4.716176, 0.0], [-4.280244, 4.716176, 0.0], [0.0, 0.786029, 21.322806]], "positions": [[0.733222, 2.527105, 16.561291], [1.422997, 4.886171, 16.561703], [-1.428585, 6.598535, 17.653601], [-0.695351, 8.958361, 17.653758], [-3.562311, 5.969957, 18.682479], [1.439446, 3.612274, 18.681818], [2.861079, 5.321253, 19.746968], [-0.704707, 7.68056, 19.745279], [0.724795, 4.665166, 20.78287], [-2.844807, 7.02844, 20.784851], [2.868094, 3.23575, 0.517709], [-0.705387, 5.598304, 0.517801], [0.726046, 2.583501, 1.561701], [-2.850536, 4.946169, 1.565616], [-1.422861, 6.631371, 2.601018], [3.564107, 4.317004, 2.600406], [0.722745, 1.29314, 3.666922], [1.401796, 3.674643, 3.65156], [-1.400835, 5.3063, 4.772988], [-0.715925, 7.719713, 4.794326], [3.567158, 5.572185, 15.581296], [-1.411096, 7.929918, 15.582919], [0.695651, 3.804169, 14.431006], [-2.820509, 6.162409, 14.431295], [-1.40995, 7.94312, 13.274222], [-0.713981, 5.584125, 13.273635], [0.735949, 2.531142, 12.304497], [1.422645, 4.889369, 12.304701], [-1.429843, 6.60025, 11.200322], [-0.692111, 8.956097, 11.200822], [0.712003, 1.268673, 10.193277], [1.446586, 3.627425, 10.188979], [-1.409306, 5.332369, 9.093556], [-0.719323, 7.697303, 9.085039], [0.736461, 4.643761, 8.109123], [1.420104, 2.277582, 8.118661], [2.822947, 4.09196, 6.984724], [-0.697752, 6.374404, 6.981642], [1.369216, 2.302979, 5.802601], [-3.496213, 4.723601, 5.821266], [0.733198, 7.243338, 16.562128], [-2.857655, 4.885943, 16.561958], [2.851685, 6.598843, 17.653314], [-0.694707, 4.241641, 17.651735], [0.717817, 5.96844, 18.682463], [1.438727, 8.32992, 18.68315], [-1.419706, 5.318369, 19.744871], [-0.702911, 2.965457, 19.744686], [0.723803, 9.384656, 20.783677], [1.432758, 7.031163, 20.781869], [-1.41565, 3.237552, 0.519546], [-0.70535, 0.89255, 0.515165], [0.730816, 7.301606, 1.562582], [1.434802, 4.953906, 1.550834], [-1.406903, 1.939216, 2.631168], [-0.70462, 4.293462, 2.619168], [0.74561, 5.985041, 3.651108], [-2.799079, 3.663822, 3.66709], [2.884578, 5.417433, 4.778599], [-0.700537, 3.01168, 4.775812], [-0.713323, 5.572987, 15.582247], [-1.41159, 3.21389, 15.583299], [0.696452, 8.519607, 14.431936], [1.460305, 6.161333, 14.432127], [-1.409844, 3.224134, 13.275649], [3.567881, 5.58427, 13.272142], [0.733948, 7.24493, 12.307809], [-2.85666, 4.886578, 12.306565], [2.848865, 6.601093, 11.201744], [-0.691788, 4.239415, 11.204241], [0.70805, 5.985717, 10.18673], [-2.834884, 3.621589, 10.193713], [2.87876, 5.342547, 9.096768], [-0.718331, 2.982192, 9.086375], [-3.536592, 4.633548, 8.120051], [1.422574, 6.996064, 8.106709], [-1.413703, 4.048918, 6.947534], [-0.689827, 1.70725, 6.963357], [1.483083, 7.039102, 5.793289], [0.751323, 4.696517, 5.783556]]}}, {"cell": "clean (10-13) twin boundary", "dft_version": "0.2.0", "k_mesh": [5, 4, 2], "energy_eV": -492624.10364061885, "stress_GPa": [[1.2645, -0.041, 0.0491], [-0.041, -0.2056, 0.6245], [0.0491, 0.6245, -1.3736]], "total_site_moment_bohr_magnetons": 182.85, "start_made_by": "relaxation in the learned potential PET-OMat", "start_angstrom": {"symbols": ["Co", "Co", "Co", "Co", "Co", "Co", "Co", "Co", "Co", "Co", "Co", "Co", "Co", "Co", "Co", "Co", "Co", "Co", "Co", "Co", "Co", "Co", "Co", "Co", "Co", "Co", "Co", "Co", "Co", "Co", "Co", "Co", "Co", "Co", "Co", "Co", "Co", "Co", "Co", "Co", "Co", "Co", "Co", "Co", "Co", "Co", "Co", "Co", "Co", "Co", "Co", "Co", "Co", "Co", "Co", "Co", "Co", "Co", "Co", "Co", "Co", "Co", "Co", "Co", "Co", "Co", "Co", "Co", "Co", "Co", "Co", "Co", "Co", "Co", "Co", "Co", "Co", "Co", "Co", "Co", "Co", "Co", "Co", "Co", "Co", "Co", "Co", "Co", "Co", "Co", "Co", "Co", "Co", "Co", "Co", "Co"], "cell": [[7.4136, -0.0, -0.0], [-1.2356, 7.573413, -0.0], [-1.215007, 3.408036, 18.323157]], "positions": [[-0.071308, 6.622977, 14.481164], [2.400143, 10.134631, 14.23582], [1.165683, 8.470798, 15.61734], [-0.070311, 4.372035, 15.399248], [2.402095, 10.296046, 16.721732], [1.16606, 6.199172, 16.549107], [-0.068477, 4.54036, 17.865821], [-0.068237, 8.03134, 17.679883], [2.383431, 2.960263, 0.669732], [2.383671, 6.451243, 0.483794], [1.149134, 4.792431, 1.800508], [-0.086902, 0.695556, 1.627882], [2.385504, 6.619567, 2.950367], [1.149511, 2.520805, 2.732275], [-0.084949, 0.856972, 4.113794], [2.386501, 4.368625, 3.86845], [3.635179, 8.303129, 13.210129], [1.162331, 4.779273, 13.293184], [-0.075213, 2.949952, 12.064503], [-0.074289, 6.498415, 12.054003], [1.15883, 4.775444, 10.830948], [1.159183, 8.288173, 10.879035], [2.392717, 6.615387, 9.615849], [1.15929, 2.550564, 9.904503], [1.155904, 8.441039, 8.445111], [-0.077523, 4.376215, 8.733765], [1.156011, 2.70343, 7.470579], [1.156364, 6.216159, 7.518666], [2.389483, 4.493188, 6.295611], [2.390407, 8.041651, 6.285111], [1.152863, 6.21233, 5.05643], [1.151215, 2.688474, 5.139485], [2.399892, 6.622977, 14.481164], [4.871343, 10.134631, 14.23582], [3.636883, 8.470798, 15.61734], [2.400889, 4.372035, 15.399248], [4.873295, 10.296046, 16.721732], [3.63726, 6.199172, 16.549107], [2.402723, 4.54036, 17.865821], [2.402963, 8.03134, 17.679883], [4.854631, 2.960263, 0.669732], [4.854871, 6.451243, 0.483794], [3.620334, 4.792431, 1.800508], [2.384298, 0.695556, 1.627882], [4.856704, 6.619567, 2.950367], [3.620711, 2.520805, 2.732275], [2.386251, 0.856972, 4.113794], [4.857701, 4.368625, 3.86845], [-1.307221, 8.303129, 13.210129], [3.633531, 4.779273, 13.293184], [2.395987, 2.949952, 12.064503], [2.396911, 6.498415, 12.054003], [3.63003, 4.775444, 10.830948], [3.630383, 8.288173, 10.879035], [4.863917, 6.615387, 9.615849], [3.63049, 2.550564, 9.904503], [3.627104, 8.441039, 8.445111], [2.393677, 4.376215, 8.733765], [3.627211, 2.70343, 7.470579], [3.627564, 6.216159, 7.518666], [4.860683, 4.493188, 6.295611], [4.861607, 8.041651, 6.285111], [3.624063, 6.21233, 5.05643], [3.622415, 2.688474, 5.139485], [4.871092, 6.622977, 14.481164], [-0.071057, 10.134631, 14.23582], [-1.305517, 8.470798, 15.61734], [4.872089, 4.372035, 15.399248], [-0.069105, 10.296046, 16.721732], [-1.30514, 6.199172, 16.549107], [4.873923, 4.54036, 17.865821], [4.874163, 8.03134, 17.679883], [-0.087769, 2.960263, 0.669732], [-0.087529, 6.451243, 0.483794], [6.091534, 4.792431, 1.800508], [4.855498, 0.695556, 1.627882], [-0.085696, 6.619567, 2.950367], [6.091911, 2.520805, 2.732275], [4.857451, 0.856972, 4.113794], [-0.084699, 4.368625, 3.86845], [1.163979, 8.303129, 13.210129], [6.104731, 4.779273, 13.293184], [4.867187, 2.949952, 12.064503], [4.868111, 6.498415, 12.054003], [6.10123, 4.775444, 10.830948], [-1.312017, 8.288173, 10.879035], [-0.078483, 6.615387, 9.615849], [6.10169, 2.550564, 9.904503], [-1.315296, 8.441039, 8.445111], [4.864877, 4.376215, 8.733765], [6.098411, 2.70343, 7.470579], [6.098764, 6.216159, 7.518666], [-0.081717, 4.493188, 6.295611], [-0.080793, 8.041651, 6.285111], [6.095263, 6.21233, 5.05643], [6.093615, 2.688474, 5.139485]]}, "relaxed_by_dft_angstrom": {"symbols": ["Co", "Co", "Co", "Co", "Co", "Co", "Co", "Co", "Co", "Co", "Co", "Co", "Co", "Co", "Co", "Co", "Co", "Co", "Co", "Co", "Co", "Co", "Co", "Co", "Co", "Co", "Co", "Co", "Co", "Co", "Co", "Co", "Co", "Co", "Co", "Co", "Co", "Co", "Co", "Co", "Co", "Co", "Co", "Co", "Co", "Co", "Co", "Co", "Co", "Co", "Co", "Co", "Co", "Co", "Co", "Co", "Co", "Co", "Co", "Co", "Co", "Co", "Co", "Co", "Co", "Co", "Co", "Co", "Co", "Co", "Co", "Co", "Co", "Co", "Co", "Co", "Co", "Co", "Co", "Co", "Co", "Co", "Co", "Co", "Co", "Co", "Co", "Co", "Co", "Co", "Co", "Co", "Co", "Co", "Co", "Co"], "cell": [[7.4136, 0.0, 0.0], [-1.2356, 7.573413, 0.0], [-1.215007, 3.408036, 18.323157]], "positions": [[-0.06932, 6.64885, 14.47396], [2.400984, 10.188951, 14.239893], [1.166637, 8.493924, 15.610114], [-0.069882, 4.396785, 15.414468], [2.402877, 10.306472, 16.720107], [1.166482, 6.215333, 16.553379], [-0.067511, 4.54457, 17.866509], [-0.068581, 8.035026, 17.674411], [2.383775, 2.956576, 0.675203], [2.382705, 6.447033, 0.483105], [1.148712, 4.776269, 1.796236], [-0.087683, 0.68513, 1.629508], [2.385076, 6.594818, 2.935146], [1.148557, 2.497679, 2.739501], [-0.08579, 0.802652, 4.109722], [2.384514, 4.342753, 3.875654], [3.637808, 8.35349, 13.205769], [1.164238, 4.825351, 13.292336], [-0.073833, 2.960245, 12.063854], [-0.073758, 6.544958, 12.053278], [1.159217, 4.806254, 10.841246], [1.15712, 8.32475, 10.874947], [2.392562, 6.612077, 9.636264], [1.158405, 2.586865, 9.895426], [1.156789, 8.404738, 8.454189], [-0.077368, 4.379525, 8.713351], [1.158074, 2.666853, 7.474667], [1.155977, 6.185349, 7.508368], [2.388952, 4.446644, 6.296336], [2.389027, 8.031358, 6.285761], [1.150956, 6.166251, 5.057279], [1.148586, 2.638112, 5.143846], [2.40188, 6.64885, 14.47396], [4.872184, 10.188951, 14.239893], [3.637837, 8.493924, 15.610114], [2.401318, 4.396785, 15.414468], [4.874077, 10.306472, 16.720107], [3.637682, 6.215333, 16.553379], [2.403689, 4.54457, 17.866509], [2.402619, 8.035026, 17.674411], [4.854975, 2.956576, 0.675203], [4.853905, 6.447033, 0.483105], [3.619912, 4.776269, 1.796236], [2.383517, 0.68513, 1.629508], [4.856276, 6.594818, 2.935146], [3.619757, 2.497679, 2.739501], [2.38541, 0.802652, 4.109722], [4.855714, 4.342753, 3.875654], [-1.304592, 8.35349, 13.205769], [3.635438, 4.825351, 13.292336], [2.397367, 2.960245, 12.063854], [2.397442, 6.544958, 12.053278], [3.630417, 4.806254, 10.841246], [3.62832, 8.32475, 10.874947], [4.863762, 6.612077, 9.636264], [3.629605, 2.586865, 9.895426], [3.627989, 8.404738, 8.454189], [2.393832, 4.379525, 8.713351], [3.629274, 2.666853, 7.474667], [3.627177, 6.185349, 7.508368], [4.860152, 4.446644, 6.296336], [4.860227, 8.031358, 6.285761], [3.622156, 6.166251, 5.057279], [3.619786, 2.638112, 5.143846], [4.87308, 6.64885, 14.47396], [-0.070216, 10.188951, 14.239893], [-1.304563, 8.493924, 15.610114], [4.872518, 4.396785, 15.414468], [-0.068323, 10.306472, 16.720107], [-1.304718, 6.215333, 16.553379], [4.874889, 4.54457, 17.866509], [4.873819, 8.035026, 17.674411], [-0.087425, 2.956576, 0.675203], [-0.088495, 6.447033, 0.483105], [6.091112, 4.776269, 1.796236], [4.854717, 0.68513, 1.629508], [-0.086124, 6.594818, 2.935146], [6.090957, 2.497679, 2.739501], [4.85661, 0.802652, 4.109722], [-0.086686, 4.342753, 3.875654], [1.166608, 8.35349, 13.205769], [6.106638, 4.825351, 13.292336], [4.868567, 2.960245, 12.063854], [4.868642, 6.544958, 12.053278], [6.101617, 4.806254, 10.841246], [-1.31408, 8.32475, 10.874947], [-0.078638, 6.612077, 9.636264], [6.100805, 2.586865, 9.895426], [-1.314411, 8.404738, 8.454189], [4.865032, 4.379525, 8.713351], [6.100474, 2.666853, 7.474667], [6.098377, 6.185349, 7.508368], [-0.082248, 4.446644, 6.296336], [-0.082173, 8.031358, 6.285761], [6.093356, 6.166251, 5.057279], [6.090986, 2.638112, 5.143846]]}}, {"cell": "(10-13) twin boundary with one Pt", "site": "in place of one Co, 0.0 Å from site 4, with like sites only 2.47 Å apart, 12 neighbours at 2.53–2.59 Å and the next at 3.49, +0.4 µB", "energy_from_the_grain_eV": -0.281, "dft_version": "0.2.0", "k_mesh": [5, 4, 2], "energy_eV": -500029.8894430437, "stress_GPa": [[-0.0819, -0.0605, 0.0263], [-0.0605, -1.0875, 0.672], [0.0263, 0.672, -2.6282]], "total_site_moment_bohr_magnetons": 181.24, "start_made_by": "relaxation in the learned potential PET-OMat", "start_angstrom": {"symbols": ["Co", "Co", "Co", "Co", "Co", "Co", "Co", "Co", "Co", "Co", "Co", "Co", "Co", "Co", "Co", "Co", "Co", "Co", "Co", "Co", "Co", "Co", "Co", "Co", "Co", "Co", "Co", "Co", "Co", "Pt", "Co", "Co", "Co", "Co", "Co", "Co", "Co", "Co", "Co", "Co", "Co", "Co", "Co", "Co", "Co", "Co", "Co", "Co", "Co", "Co", "Co", "Co", "Co", "Co", "Co", "Co", "Co", "Co", "Co", "Co", "Co", "Co", "Co", "Co", "Co", "Co", "Co", "Co", "Co", "Co", "Co", "Co", "Co", "Co", "Co", "Co", "Co", "Co", "Co", "Co", "Co", "Co", "Co", "Co", "Co", "Co", "Co", "Co", "Co", "Co", "Co", "Co", "Co", "Co", "Co", "Co"], "cell": [[7.4136, 0.0, 0.0], [-1.2356, 7.573413, 0.0], [-1.215007, 3.408036, 18.323157]], "positions": [[-0.065642, 6.653927, 14.482392], [2.404141, 10.193619, 14.249039], [1.168992, 8.498877, 15.617526], [-0.067344, 4.401242, 15.420106], [2.404694, 10.311252, 16.722814], [1.169017, 6.219427, 16.555832], [-0.066354, 4.548484, 17.864765], [-0.067205, 8.039017, 17.674026], [2.38303, 2.961241, 0.670718], [2.383444, 6.450377, 0.47888], [1.147671, 4.780742, 1.789518], [-0.086089, 0.689508, 1.623916], [2.385039, 6.596917, 2.923535], [1.146652, 2.503811, 2.733448], [-0.085458, 0.801433, 4.101465], [2.377432, 4.350321, 3.866981], [3.643476, 8.357175, 13.222719], [1.166284, 4.82986, 13.303686], [-0.072417, 2.963591, 12.078155], [-0.072518, 6.548669, 12.067007], [1.15931, 4.811436, 10.857078], [1.153778, 8.328999, 10.897609], [2.392114, 6.615962, 9.656907], [1.155425, 2.592286, 9.910822], [1.13725, 8.42293, 8.510983], [-0.078053, 4.376208, 8.727909], [1.156665, 2.671958, 7.482719], [1.132719, 6.168016, 7.538561], [2.384964, 4.452589, 6.301076], [2.388978, 8.05744, 6.290067], [1.127495, 6.147912, 5.036295], [1.143582, 2.641217, 5.145391], [2.405764, 6.652827, 14.483736], [4.875539, 10.193201, 14.248508], [3.639829, 8.498665, 15.617444], [2.403764, 4.400851, 15.419578], [4.876049, 10.310557, 16.721754], [3.640781, 6.219181, 16.555834], [2.40518, 4.549918, 17.863499], [2.404618, 8.038191, 17.675251], [4.857515, 2.960812, 0.67017], [4.856112, 6.450149, 0.479101], [3.620143, 4.782694, 1.790862], [2.38366, 0.687472, 1.619569], [4.858917, 6.596143, 2.924137], [3.620382, 2.507349, 2.722609], [2.367961, 0.817615, 4.063814], [4.862895, 4.346756, 3.865275], [-1.298944, 8.358145, 13.214374], [3.63813, 4.829639, 13.303029], [2.39766, 2.96599, 12.077458], [2.39842, 6.548378, 12.068112], [3.631223, 4.813898, 10.855613], [3.625085, 8.329243, 10.898537], [4.865253, 6.61389, 9.655834], [3.629068, 2.595406, 9.918526], [3.647767, 8.422369, 8.510299], [2.388683, 4.386588, 8.731078], [3.629662, 2.717533, 7.512837], [3.648418, 6.165207, 7.539261], [4.864729, 4.444927, 6.300711], [4.913486, 8.0219, 6.29045], [3.643506, 6.145004, 5.035075], [3.616225, 2.696126, 5.109293], [4.87742, 6.653795, 14.482621], [-0.067166, 10.193247, 14.24844], [-1.302194, 8.498932, 15.614487], [4.875067, 4.401246, 15.419854], [-0.066704, 10.311055, 16.722109], [-1.301744, 6.219709, 16.555462], [4.877704, 4.548391, 17.864772], [4.876401, 8.038389, 17.67324], [-0.086205, 2.959799, 0.670348], [-0.08796, 6.450678, 0.479221], [6.092518, 4.777916, 1.787769], [4.856287, 0.687568, 1.618437], [-0.088336, 6.592669, 2.925217], [6.094694, 2.500212, 2.732039], [4.872967, 0.816933, 4.062531], [-0.088921, 4.33877, 3.870734], [1.172698, 8.357524, 13.222282], [6.109368, 4.829789, 13.304067], [4.870064, 2.965076, 12.078057], [4.870538, 6.548778, 12.067119], [6.102982, 4.808414, 10.858901], [-1.316015, 8.32802, 10.887548], [-0.081165, 6.610262, 9.655455], [6.103372, 2.588454, 9.911914], [-1.313068, 8.403386, 8.469457], [4.873159, 4.382306, 8.732229], [6.106127, 2.668682, 7.483178], [6.099296, 6.174666, 7.524291], [-0.084279, 4.44292, 6.300199], [-0.136227, 8.026326, 6.28923], [6.093845, 6.156273, 5.05083], [6.091673, 2.637725, 5.144676]]}, "relaxed_by_dft_angstrom": {"symbols": ["Co", "Co", "Co", "Co", "Co", "Co", "Co", "Co", "Co", "Co", "Co", "Co", "Co", "Co", "Co", "Co", "Co", "Co", "Co", "Co", "Co", "Co", "Co", "Co", "Co", "Co", "Co", "Co", "Co", "Pt", "Co", "Co", "Co", "Co", "Co", "Co", "Co", "Co", "Co", "Co", "Co", "Co", "Co", "Co", "Co", "Co", "Co", "Co", "Co", "Co", "Co", "Co", "Co", "Co", "Co", "Co", "Co", "Co", "Co", "Co", "Co", "Co", "Co", "Co", "Co", "Co", "Co", "Co", "Co", "Co", "Co", "Co", "Co", "Co", "Co", "Co", "Co", "Co", "Co", "Co", "Co", "Co", "Co", "Co", "Co", "Co", "Co", "Co", "Co", "Co", "Co", "Co", "Co", "Co", "Co", "Co"], "cell": [[7.4136, 0.0, 0.0], [-1.2356, 7.573413, 0.0], [-1.215007, 3.408036, 18.323157]], "positions": [[-0.065827, 6.648058, 14.480843], [2.404335, 10.188763, 14.253458], [1.169267, 8.497368, 15.613548], [-0.067722, 4.397557, 15.423846], [2.405197, 10.310936, 16.717523], [1.168587, 6.21572, 16.559765], [-0.066542, 4.550453, 17.858916], [-0.067721, 8.036079, 17.676693], [2.382246, 2.965198, 0.666846], [2.383796, 6.448224, 0.479011], [1.149049, 4.785139, 1.782805], [-0.085419, 0.689147, 1.629389], [2.38684, 6.608244, 2.90904], [1.149861, 2.506069, 2.736264], [-0.084099, 0.816424, 4.094091], [2.377914, 4.355358, 3.868736], [3.643097, 8.34617, 13.228496], [1.166679, 4.817942, 13.297992], [-0.0725, 2.951791, 12.077763], [-0.073414, 6.540493, 12.068826], [1.158852, 4.801793, 10.864361], [1.150218, 8.321649, 10.897625], [2.391639, 6.6221, 9.667842], [1.155937, 2.589971, 9.90651], [1.133116, 8.428615, 8.508823], [-0.082696, 4.372928, 8.730403], [1.152833, 2.68324, 7.485132], [1.128573, 6.177065, 7.531085], [2.380526, 4.464819, 6.30085], [2.388325, 8.038753, 6.290874], [1.127449, 6.160002, 5.043203], [1.144163, 2.655293, 5.142492], [2.405923, 6.644672, 14.482757], [4.875161, 10.187641, 14.251805], [3.639425, 8.497402, 15.612646], [2.403302, 4.395641, 15.426572], [4.877098, 10.310483, 16.717621], [3.640327, 6.215603, 16.560004], [2.405868, 4.551714, 17.861781], [2.405436, 8.031379, 17.68253], [4.859644, 2.964209, 0.66686], [4.856104, 6.448965, 0.481508], [3.620715, 4.785254, 1.787825], [2.383616, 0.685075, 1.627096], [4.85978, 6.600566, 2.919121], [3.620161, 2.505726, 2.723794], [2.365569, 0.824336, 4.069921], [4.86738, 4.342748, 3.862709], [-1.298902, 8.348587, 13.218047], [3.639064, 4.81705, 13.295303], [2.397566, 2.953861, 12.076806], [2.397112, 6.538205, 12.072963], [3.629247, 4.804188, 10.861778], [3.622676, 8.31976, 10.896279], [4.863348, 6.610177, 9.656674], [3.625684, 2.591227, 9.915739], [3.652627, 8.426558, 8.505239], [2.387736, 4.390974, 8.728316], [3.629224, 2.732593, 7.512729], [3.651998, 6.173585, 7.529499], [4.871427, 4.460987, 6.299231], [4.915242, 8.028924, 6.289299], [3.646148, 6.155685, 5.04342], [3.62062, 2.719372, 5.101819], [4.876856, 6.647096, 14.48123], [-0.066901, 10.186919, 14.251649], [-1.302344, 8.497181, 15.609563], [4.87453, 4.39678, 15.425388], [-0.066709, 10.311434, 16.71683], [-1.30241, 6.215873, 16.561029], [4.878257, 4.549395, 17.859492], [4.876534, 8.036571, 17.67617], [-0.085934, 2.962161, 0.665887], [-0.087067, 6.450592, 0.481408], [6.093839, 4.783897, 1.779317], [4.856316, 0.683094, 1.627215], [-0.087398, 6.595981, 2.922464], [6.093658, 2.502048, 2.735072], [4.877434, 0.822787, 4.070435], [-0.089767, 4.336805, 3.867192], [1.173925, 8.347167, 13.228918], [6.109547, 4.81972, 13.297861], [4.871458, 2.95239, 12.078054], [4.869899, 6.540832, 12.068867], [6.101234, 4.799338, 10.866877], [-1.317983, 8.320684, 10.883989], [-0.082062, 6.606008, 9.654823], [6.098827, 2.585664, 9.908578], [-1.312891, 8.414706, 8.475382], [4.872723, 4.375995, 8.733372], [6.107901, 2.677122, 7.483109], [6.097169, 6.184667, 7.523913], [-0.083953, 4.461308, 6.29833], [-0.138881, 8.033983, 6.291094], [6.093611, 6.169847, 5.051748], [6.096443, 2.648427, 5.14429]]}}, {"cell": "(10-13) twin boundary with one Pt", "site": "in place of one Co, 0.0 Å from site 7, with like sites only 2.45 Å apart, 12 neighbours at 2.48–2.60 Å and the next at 3.43, +0.4 µB", "energy_from_the_grain_eV": -0.066, "dft_version": "0.2.0", "k_mesh": [5, 4, 2], "energy_eV": -500029.6748858455, "stress_GPa": [[-0.1099, -0.0504, 0.0162], [-0.0504, -1.392, 0.6415], [0.0162, 0.6415, -2.6113]], "total_site_moment_bohr_magnetons": 181.33, "start_made_by": "relaxation in the learned potential PET-OMat", "start_angstrom": {"symbols": ["Co", "Co", "Co", "Co", "Co", "Co", "Co", "Co", "Co", "Co", "Co", "Co", "Co", "Co", "Co", "Co", "Co", "Pt", "Co", "Co", "Co", "Co", "Co", "Co", "Co", "Co", "Co", "Co", "Co", "Co", "Co", "Co", "Co", "Co", "Co", "Co", "Co", "Co", "Co", "Co", "Co", "Co", "Co", "Co", "Co", "Co", "Co", "Co", "Co", "Co", "Co", "Co", "Co", "Co", "Co", "Co", "Co", "Co", "Co", "Co", "Co", "Co", "Co", "Co", "Co", "Co", "Co", "Co", "Co", "Co", "Co", "Co", "Co", "Co", "Co", "Co", "Co", "Co", "Co", "Co", "Co", "Co", "Co", "Co", "Co", "Co", "Co", "Co", "Co", "Co", "Co", "Co", "Co", "Co", "Co", "Co"], "cell": [[7.4136, 0.0, 0.0], [-1.2356, 7.573413, 0.0], [-1.215007, 3.408036, 18.323157]], "positions": [[-0.087996, 6.680204, 14.502587], [2.408993, 10.190089, 14.250251], [1.175683, 8.493049, 15.630127], [-0.088316, 4.391027, 15.472594], [2.408158, 10.305775, 16.739066], [1.169679, 6.221205, 16.572854], [-0.066282, 4.549943, 17.887799], [-0.066731, 8.0356, 17.689606], [2.385003, 2.960915, 0.688537], [2.385457, 6.449418, 0.499153], [1.148432, 4.780135, 1.805716], [-0.08772, 0.688709, 1.641409], [2.385161, 6.598, 2.94308], [1.149144, 2.500769, 2.745636], [-0.086679, 0.805918, 4.114358], [2.383346, 4.346156, 3.879326], [3.646686, 8.36521, 13.21206], [1.166658, 4.812167, 13.293307], [-0.095254, 2.918271, 12.032465], [-0.098047, 6.586752, 12.0269], [1.160135, 4.814119, 10.778198], [1.154043, 8.328179, 10.864696], [2.396202, 6.622618, 9.623611], [1.158634, 2.587037, 9.874592], [1.158925, 8.410073, 8.446575], [-0.080432, 4.386078, 8.700627], [1.160402, 2.671982, 7.467077], [1.156461, 6.189553, 7.503001], [2.388625, 4.451314, 6.29255], [2.388982, 8.034689, 6.284324], [1.15061, 6.170309, 5.05862], [1.144929, 2.641414, 5.142843], [2.429278, 6.678147, 14.500549], [4.87095, 10.195501, 14.252114], [3.642446, 8.504265, 15.625366], [2.424923, 4.389809, 15.471832], [4.872466, 10.309255, 16.741526], [3.643043, 6.223962, 16.573674], [2.406603, 4.549902, 17.886975], [2.406048, 8.03702, 17.692122], [4.856307, 2.960499, 0.689413], [4.854604, 6.451041, 0.499472], [3.620227, 4.779226, 1.80703], [2.384734, 0.687127, 1.642519], [4.856115, 6.597749, 2.943336], [3.62022, 2.500501, 2.747072], [2.384592, 0.80626, 4.114192], [4.854379, 4.345813, 3.881261], [-1.307056, 8.3545, 13.211162], [3.685619, 4.83408, 13.300761], [2.41976, 2.914095, 12.033578], [2.427098, 6.585268, 12.025898], [3.635527, 4.811142, 10.836401], [3.630132, 8.340785, 10.868681], [4.861795, 6.61799, 9.631782], [3.631695, 2.594172, 9.885206], [3.630051, 8.410244, 8.448728], [2.400049, 4.386572, 8.701032], [3.633245, 2.670634, 7.470287], [3.628573, 6.191345, 7.503113], [4.859587, 4.450519, 6.295746], [4.859531, 8.035667, 6.284025], [3.621912, 6.169556, 5.058785], [3.615799, 2.641089, 5.145505], [4.874975, 6.660282, 14.48872], [-0.066352, 10.120934, 14.298465], [-1.311484, 8.4963, 15.631596], [4.87443, 4.401277, 15.435619], [-0.066547, 10.302501, 16.751979], [-1.304914, 6.220533, 16.573808], [4.875997, 4.54743, 17.883088], [4.874242, 8.03991, 17.694317], [-0.087639, 2.961144, 0.688788], [-0.089146, 6.449908, 0.500213], [6.09043, 4.779684, 1.807978], [4.856281, 0.688537, 1.641818], [-0.086349, 6.59832, 2.943259], [6.091531, 2.501173, 2.747373], [4.8557, 0.805989, 4.114454], [-0.087645, 4.346451, 3.879361], [1.177197, 8.349543, 13.211498], [6.061456, 4.837793, 13.300939], [4.870422, 2.964617, 12.06191], [4.8684, 6.563846, 12.048841], [6.098265, 4.8145, 10.836294], [-1.319746, 8.331515, 10.863578], [-0.081191, 6.620095, 9.62091], [6.098802, 2.599761, 9.883267], [-1.315503, 8.410843, 8.447448], [4.866345, 4.387663, 8.708458], [6.101564, 2.671071, 7.469154], [6.097327, 6.191045, 7.503299], [-0.082895, 4.45137, 6.292345], [-0.082672, 8.035293, 6.284887], [6.092584, 6.169798, 5.059039], [6.087731, 2.641442, 5.144901]]}, "relaxed_by_dft_angstrom": {"symbols": ["Co", "Co", "Co", "Co", "Co", "Co", "Co", "Co", "Co", "Co", "Co", "Co", "Co", "Co", "Co", "Co", "Co", "Pt", "Co", "Co", "Co", "Co", "Co", "Co", "Co", "Co", "Co", "Co", "Co", "Co", "Co", "Co", "Co", "Co", "Co", "Co", "Co", "Co", "Co", "Co", "Co", "Co", "Co", "Co", "Co", "Co", "Co", "Co", "Co", "Co", "Co", "Co", "Co", "Co", "Co", "Co", "Co", "Co", "Co", "Co", "Co", "Co", "Co", "Co", "Co", "Co", "Co", "Co", "Co", "Co", "Co", "Co", "Co", "Co", "Co", "Co", "Co", "Co", "Co", "Co", "Co", "Co", "Co", "Co", "Co", "Co", "Co", "Co", "Co", "Co", "Co", "Co", "Co", "Co", "Co", "Co"], "cell": [[7.4136, 0.0, 0.0], [-1.2356, 7.573413, 0.0], [-1.215007, 3.408036, 18.323157]], "positions": [[-0.09372, 6.68396, 14.505674], [2.408511, 10.185519, 14.249189], [1.177188, 8.492545, 15.628293], [-0.085987, 4.389128, 15.466169], [2.406385, 10.307619, 16.732807], [1.168647, 6.217545, 16.579462], [-0.065412, 4.554233, 17.886933], [-0.066779, 8.037734, 17.68909], [2.385193, 2.965341, 0.689191], [2.386517, 6.451596, 0.501015], [1.148698, 4.786502, 1.800448], [-0.088107, 0.69039, 1.646873], [2.384886, 6.602055, 2.94141], [1.149513, 2.504665, 2.747974], [-0.086569, 0.811076, 4.114562], [2.382956, 4.352142, 3.87901], [3.645602, 8.355799, 13.212375], [1.166919, 4.796875, 13.293757], [-0.099874, 2.908378, 12.036917], [-0.095785, 6.569735, 12.031662], [1.160292, 4.808769, 10.778221], [1.153094, 8.313094, 10.852842], [2.399875, 6.619892, 9.617355], [1.158552, 2.587355, 9.884282], [1.15974, 8.411993, 8.445691], [-0.079471, 4.387025, 8.701921], [1.162531, 2.676524, 7.469381], [1.157432, 6.194775, 7.502623], [2.390325, 4.456614, 6.290602], [2.388082, 8.04145, 6.284494], [1.149916, 6.178524, 5.062156], [1.144825, 2.649398, 5.141483], [2.433478, 6.677401, 14.506056], [4.870131, 10.190491, 14.248233], [3.642997, 8.50896, 15.625017], [2.421666, 4.387034, 15.46739], [4.873071, 10.312858, 16.735604], [3.643022, 6.223935, 16.577341], [2.405682, 4.552383, 17.886612], [2.405854, 8.038007, 17.695855], [4.856254, 2.961482, 0.690463], [4.854512, 6.453198, 0.503545], [3.620699, 4.78236, 1.806349], [2.384297, 0.689147, 1.645069], [4.856514, 6.602318, 2.939559], [3.62029, 2.504775, 2.748351], [2.384595, 0.811572, 4.114053], [4.854539, 4.351446, 3.881214], [-1.309716, 8.339603, 13.207691], [3.690903, 4.829999, 13.30217], [2.426347, 2.903188, 12.038637], [2.424767, 6.571529, 12.030988], [3.635566, 4.800561, 10.84061], [3.633958, 8.339325, 10.865731], [4.861262, 6.610784, 9.631828], [3.628946, 2.589658, 9.885295], [3.631357, 8.410295, 8.446924], [2.3995, 4.387806, 8.70366], [3.635758, 2.67405, 7.470278], [3.629588, 6.199396, 7.499424], [4.860112, 4.455812, 6.295243], [4.860281, 8.041186, 6.283738], [3.621431, 6.177969, 5.061368], [3.61576, 2.649106, 5.143104], [4.874642, 6.665019, 14.494795], [-0.066511, 10.104819, 14.294203], [-1.314179, 8.500974, 15.631812], [4.873835, 4.400475, 15.440879], [-0.065941, 10.304283, 16.74994], [-1.306013, 6.217609, 16.580027], [4.875112, 4.549691, 17.882527], [4.873817, 8.040418, 17.697594], [-0.088103, 2.963846, 0.68886], [-0.090505, 6.452552, 0.501742], [6.090962, 4.782227, 1.80653], [4.856095, 0.689608, 1.647671], [-0.085741, 6.602656, 2.941354], [6.091273, 2.505115, 2.748738], [4.855585, 0.810852, 4.115063], [-0.087008, 4.352481, 3.878763], [1.1773, 8.332587, 13.21022], [6.05595, 4.833445, 13.301453], [4.870031, 2.959289, 12.059358], [4.867681, 6.553549, 12.049462], [6.097064, 4.801971, 10.839458], [-1.322743, 8.320172, 10.852885], [-0.082579, 6.615894, 9.613292], [6.099061, 2.595928, 9.882397], [-1.312661, 8.412699, 8.445337], [4.865732, 4.387967, 8.705773], [6.103121, 2.674109, 7.468491], [6.096875, 6.198157, 7.4998], [-0.083439, 4.456838, 6.290772], [-0.081845, 8.042161, 6.286534], [6.092574, 6.178151, 5.061365], [6.087897, 2.649558, 5.141936]]}}, {"cell": "(10-13) twin boundary with one Pt", "site": "in place of one Co, 0.0 Å from site 9, with like sites only 2.47 Å apart, 12 neighbours at 2.50–2.54 Å and the next at 3.46, +0.4 µB", "energy_from_the_grain_eV": -0.003, "dft_version": "0.2.0", "k_mesh": [5, 4, 2], "energy_eV": -500029.6125522204, "stress_GPa": [[-0.0463, -0.0576, 0.0157], [-0.0576, -1.547, 0.4935], [0.0157, 0.4935, -2.5966]], "total_site_moment_bohr_magnetons": 181.31, "start_made_by": "relaxation in the learned potential PET-OMat", "start_angstrom": {"symbols": ["Co", "Co", "Co", "Pt", "Co", "Co", "Co", "Co", "Co", "Co", "Co", "Co", "Co", "Co", "Co", "Co", "Co", "Co", "Co", "Co", "Co", "Co", "Co", "Co", "Co", "Co", "Co", "Co", "Co", "Co", "Co", "Co", "Co", "Co", "Co", "Co", "Co", "Co", "Co", "Co", "Co", "Co", "Co", "Co", "Co", "Co", "Co", "Co", "Co", "Co", "Co", "Co", "Co", "Co", "Co", "Co", "Co", "Co", "Co", "Co", "Co", "Co", "Co", "Co", "Co", "Co", "Co", "Co", "Co", "Co", "Co", "Co", "Co", "Co", "Co", "Co", "Co", "Co", "Co", "Co", "Co", "Co", "Co", "Co", "Co", "Co", "Co", "Co", "Co", "Co", "Co", "Co", "Co", "Co", "Co", "Co"], "cell": [[7.4136, 0.0, 0.0], [-1.2356, 7.573413, 0.0], [-1.215007, 3.408036, 18.323157]], "positions": [[-0.065252, 6.716906, 14.453225], [2.405698, 10.183359, 14.236262], [1.175541, 8.501172, 15.616057], [-0.067445, 4.402154, 15.417006], [2.40634, 10.304674, 16.739243], [1.188329, 6.259564, 16.58559], [-0.066198, 4.554701, 17.931324], [-0.065644, 8.041863, 17.692855], [2.387765, 2.967282, 0.695619], [2.387717, 6.45436, 0.506904], [1.149815, 4.781988, 1.812841], [-0.090777, 0.692474, 1.649887], [2.385921, 6.599362, 2.950949], [1.149401, 2.502219, 2.752628], [-0.086887, 0.807609, 4.121701], [2.383546, 4.347207, 3.886474], [3.638269, 8.340055, 13.205342], [1.190267, 4.829951, 13.243553], [-0.072711, 2.959101, 12.04858], [-0.072181, 6.553012, 12.037482], [1.159964, 4.810008, 10.827495], [1.153351, 8.327365, 10.866189], [2.393017, 6.61667, 9.631743], [1.158814, 2.589395, 9.889433], [1.158109, 8.407092, 8.450978], [-0.076033, 4.381022, 8.707739], [1.161134, 2.669487, 7.475287], [1.156579, 6.18808, 7.508883], [2.388733, 4.449995, 6.300699], [2.388933, 8.034116, 6.290203], [1.150709, 6.16967, 5.065015], [1.144955, 2.642227, 5.150116], [2.409553, 6.646789, 14.475481], [4.84342, 10.16004, 14.214715], [3.636736, 8.489655, 15.617396], [2.449159, 4.39056, 15.418526], [4.84921, 10.275144, 16.76843], [3.63962, 6.22519, 16.56687], [2.410114, 4.552357, 17.882302], [2.407675, 8.047596, 17.694491], [4.854936, 2.963502, 0.689901], [4.851474, 6.457645, 0.509117], [3.620878, 4.78196, 1.813507], [2.388379, 0.692459, 1.649223], [4.855356, 6.599666, 2.952079], [3.621257, 2.504093, 2.753167], [2.384962, 0.807447, 4.121198], [4.854466, 4.347849, 3.887584], [-1.308171, 8.356041, 13.193589], [3.638279, 4.825919, 13.283393], [2.401856, 2.961917, 12.051336], [2.401415, 6.544369, 12.042236], [3.632565, 4.809073, 10.833925], [3.625863, 8.329495, 10.87312], [4.862875, 6.616501, 9.632546], [3.629857, 2.588638, 9.889388], [3.629187, 8.407707, 8.454037], [2.39639, 4.38274, 8.710776], [3.632178, 2.669321, 7.476173], [3.627658, 6.188841, 7.510174], [4.859568, 4.449991, 6.301124], [4.859591, 8.034358, 6.29064], [3.621578, 6.169949, 5.066044], [3.616146, 2.641534, 5.151189], [4.87294, 6.653278, 14.47667], [-0.038025, 10.157504, 14.21118], [-1.305971, 8.505198, 15.614376], [4.829505, 4.39513, 15.41845], [-0.042048, 10.274388, 16.76842], [-1.320386, 6.261764, 16.584604], [4.872436, 4.554291, 17.882341], [4.871676, 8.041998, 17.693867], [-0.088802, 2.966685, 0.69743], [-0.088121, 6.44889, 0.512737], [6.088644, 4.782581, 1.813352], [4.855671, 0.693689, 1.644462], [-0.086212, 6.601157, 2.950631], [6.090348, 2.504402, 2.752841], [4.855745, 0.806954, 4.120033], [-0.087855, 4.347589, 3.88509], [1.186358, 8.350491, 13.19259], [6.084447, 4.830522, 13.244579], [4.866263, 2.957795, 12.053601], [4.868171, 6.549727, 12.046093], [6.102138, 4.809805, 10.828743], [-1.31596, 8.327649, 10.865788], [-0.078947, 6.61454, 9.628631], [6.100324, 2.589012, 9.890124], [-1.313344, 8.407377, 8.450961], [4.865937, 4.382818, 8.711059], [6.102559, 2.669616, 7.476019], [6.098413, 6.188061, 7.509208], [-0.082818, 4.449859, 6.299272], [-0.082453, 8.034047, 6.289913], [6.09289, 6.169867, 5.065477], [6.087413, 2.64181, 5.150756]]}, "relaxed_by_dft_angstrom": {"symbols": ["Co", "Co", "Co", "Pt", "Co", "Co", "Co", "Co", "Co", "Co", "Co", "Co", "Co", "Co", "Co", "Co", "Co", "Co", "Co", "Co", "Co", "Co", "Co", "Co", "Co", "Co", "Co", "Co", "Co", "Co", "Co", "Co", "Co", "Co", "Co", "Co", "Co", "Co", "Co", "Co", "Co", "Co", "Co", "Co", "Co", "Co", "Co", "Co", "Co", "Co", "Co", "Co", "Co", "Co", "Co", "Co", "Co", "Co", "Co", "Co", "Co", "Co", "Co", "Co", "Co", "Co", "Co", "Co", "Co", "Co", "Co", "Co", "Co", "Co", "Co", "Co", "Co", "Co", "Co", "Co", "Co", "Co", "Co", "Co", "Co", "Co", "Co", "Co", "Co", "Co", "Co", "Co", "Co", "Co", "Co", "Co"], "cell": [[7.4136, 0.0, 0.0], [-1.2356, 7.573413, 0.0], [-1.215007, 3.408036, 18.323157]], "positions": [[-0.066443, 6.718808, 14.457594], [2.404824, 10.171116, 14.227786], [1.178059, 8.495038, 15.617105], [-0.067584, 4.403474, 15.406039], [2.406405, 10.305313, 16.736052], [1.186596, 6.263251, 16.592501], [-0.0665, 4.558183, 17.93178], [-0.067992, 8.052735, 17.693555], [2.388689, 2.972531, 0.697146], [2.387338, 6.463412, 0.505242], [1.151101, 4.786433, 1.814163], [-0.091111, 0.699753, 1.64842], [2.385631, 6.605253, 2.9513], [1.14924, 2.510376, 2.752514], [-0.086923, 0.813784, 4.124612], [2.383467, 4.357197, 3.886929], [3.633964, 8.322987, 13.207004], [1.192262, 4.816458, 13.244787], [-0.071995, 2.94693, 12.045448], [-0.073231, 6.544346, 12.040036], [1.157941, 4.798298, 10.831301], [1.152093, 8.317805, 10.863391], [2.393612, 6.610183, 9.632448], [1.158596, 2.584326, 9.888967], [1.159228, 8.406282, 8.450712], [-0.076045, 4.37987, 8.707061], [1.163395, 2.672525, 7.475527], [1.157376, 6.193706, 7.506609], [2.389584, 4.455425, 6.300117], [2.389239, 8.039912, 6.29153], [1.150718, 6.179276, 5.068057], [1.144519, 2.651049, 5.148053], [2.408072, 6.633024, 14.48128], [4.836507, 10.14907, 14.209562], [3.63443, 8.481173, 15.618269], [2.449418, 4.383889, 15.417961], [4.849922, 10.27611, 16.762213], [3.638728, 6.22602, 16.568443], [2.410264, 4.555551, 17.883068], [2.410776, 8.056546, 17.697841], [4.854726, 2.966562, 0.691343], [4.851488, 6.46627, 0.507136], [3.620908, 4.785212, 1.817574], [2.388429, 0.699761, 1.647907], [4.855917, 6.605334, 2.952283], [3.620963, 2.513824, 2.752589], [2.384975, 0.81424, 4.125177], [4.855077, 4.357418, 3.887212], [-1.313026, 8.345996, 13.194194], [3.638493, 4.813646, 13.280006], [2.402849, 2.952738, 12.049662], [2.402703, 6.535009, 12.042491], [3.632813, 4.79712, 10.838408], [3.626076, 8.321098, 10.872046], [4.86378, 6.608923, 9.631761], [3.628425, 2.582602, 9.887346], [3.6309, 8.407801, 8.455886], [2.396432, 4.381986, 8.710684], [3.634242, 2.672097, 7.477456], [3.628041, 6.194887, 7.508282], [4.860051, 4.455754, 6.300489], [4.859485, 8.040745, 6.291371], [3.621339, 6.180256, 5.070081], [3.616406, 2.650225, 5.149638], [4.872426, 6.642893, 14.477737], [-0.032327, 10.143546, 14.205964], [-1.30696, 8.499705, 15.613541], [4.82846, 4.388678, 15.416745], [-0.041953, 10.275304, 16.760966], [-1.320821, 6.264993, 16.590602], [4.871637, 4.556625, 17.883067], [4.86926, 8.051952, 17.694079], [-0.090024, 2.971814, 0.699882], [-0.088363, 6.454923, 0.51435], [6.088617, 4.787792, 1.814946], [4.854885, 0.698919, 1.649078], [-0.085709, 6.608828, 2.950735], [6.090921, 2.512138, 2.753202], [4.855737, 0.814064, 4.121277], [-0.087667, 4.36059, 3.879869], [1.191384, 8.334067, 13.192404], [6.08338, 4.818743, 13.245146], [4.866583, 2.947336, 12.054692], [4.867053, 6.54134, 12.04554], [6.103238, 4.799524, 10.832192], [-1.314554, 8.317236, 10.862831], [-0.078153, 6.608078, 9.626665], [6.099212, 2.584315, 9.890789], [-1.311577, 8.408102, 8.452114], [4.865825, 4.38088, 8.710463], [6.104395, 2.672403, 7.477003], [6.098852, 6.194434, 7.506798], [-0.082177, 4.455435, 6.297691], [-0.082318, 8.039537, 6.288849], [6.091963, 6.17953, 5.068349], [6.087855, 2.650335, 5.149267]]}}, {"cell": "clean Σ7(0001) twist boundary", "dft_version": "0.2.0", "k_mesh": [5, 5, 2], "energy_eV": -431046.17620130535, "stress_GPa": [[-1.3442, -0.006, 0.0108], [-0.006, -1.329, -0.0313], [0.0108, -0.0313, -3.2466]], "total_site_moment_bohr_magnetons": 160.09, "start_made_by": "relaxation in the learned potential PET-OMat", "start_angstrom": {"symbols": ["Co", "Co", "Co", "Co", "Co", "Co", "Co", "Co", "Co", "Co", "Co", "Co", "Co", "Co", "Co", "Co", "Co", "Co", "Co", "Co", "Co", "Co", "Co", "Co", "Co", "Co", "Co", "Co", "Co", "Co", "Co", "Co", "Co", "Co", "Co", "Co", "Co", "Co", "Co", "Co", "Co", "Co", "Co", "Co", "Co", "Co", "Co", "Co", "Co", "Co", "Co", "Co", "Co", "Co", "Co", "Co", "Co", "Co", "Co", "Co", "Co", "Co", "Co", "Co", "Co", "Co", "Co", "Co", "Co", "Co", "Co", "Co", "Co", "Co", "Co", "Co", "Co", "Co", "Co", "Co", "Co", "Co", "Co", "Co"], "cell": [[6.178, 2.140122, 0.0], [1.2356, 6.420366, 0.0], [1.2356, -3.56687, 24.167073]], "positions": [[3.109958, 3.232717, 21.205928], [8.099019, 4.728176, 19.216501], [3.102737, -1.06841, 21.168282], [1.842533, -1.735277, 19.167559], [4.30839, 1.082923, 21.205928], [3.066512, 0.329176, 19.167559], [5.570951, 3.195693, 21.205928], [4.329766, 2.503778, 19.193029], [5.565366, -1.063092, 21.180393], [5.607125, 4.547676, 19.216501], [6.792076, 1.072266, 21.168282], [5.461155, 0.375604, 19.216501], [8.036886, 3.227232, 21.168282], [6.844653, 2.497068, 19.167559], [0.62075, 0.366037, 1.018913], [8.038783, 4.641519, 23.182431], [1.853599, 2.504658, 1.017459], [1.856845, -1.771724, 23.183884], [3.093213, 4.64079, 1.018913], [3.09092, 0.359794, 23.183884], [4.332936, 6.784751, 1.018913], [4.329766, 2.503778, 23.198662], [4.329766, 2.503778, 1.002681], [4.326596, -1.777195, 23.182431], [5.568612, 4.647761, 1.017459], [5.56632, 0.366766, 23.182431], [6.802687, 6.77928, 1.017459], [6.805933, 2.502897, 23.183884], [0.560513, 0.27938, 4.984842], [5.549575, 1.774838, 2.995415], [1.814879, 2.510487, 5.033784], [0.622646, 1.780323, 3.033061], [3.198378, 4.631952, 4.984842], [1.867456, 3.935289, 3.033061], [3.052408, 0.459879, 4.984842], [3.094166, 6.070648, 3.02095], [4.329766, 2.503778, 5.008314], [3.088582, 1.811862, 2.995415], [5.593021, 4.678379, 5.033784], [4.351142, 3.924633, 2.995415], [6.816999, 6.742833, 5.033784], [5.556796, 6.075965, 3.033061], [1.35106, -1.677017, 15.078952], [6.196111, 0.234161, 17.068379], [4.862754, 3.838095, 15.116598], [3.460077, 3.582513, 17.117321], [7.140845, 2.893567, 15.078952], [5.698824, 2.717583, 17.117321], [3.261794, -0.125582, 15.078952], [1.858566, -0.349718, 17.091851], [6.800966, 5.357274, 15.104486], [4.126539, -1.165478, 17.068379], [2.90772, 2.2982, 15.116598], [7.609048, 4.162406, 17.068379], [5.218825, 1.375039, 15.116598], [3.830398, 1.211237, 17.117321], [2.564355, 4.742569, 11.098894], [6.095178, 0.264987, 13.102449], [4.855951, 3.824851, 11.100347], [3.448776, 3.620003, 13.100996], [7.151322, 2.913273, 11.098894], [5.736941, 2.708625, 13.100996], [3.273622, -0.144509, 11.098894], [1.858566, -0.349718, 13.086218], [6.800966, 5.357274, 11.115126], [5.38591, 5.152064, 13.102449], [2.922591, 2.298931, 11.100347], [1.508211, 2.094282, 13.102449], [5.210756, 1.387552, 11.100347], [3.803581, 1.182705, 13.100996], [2.463421, 4.773394, 7.132964], [7.308473, 6.684573, 9.122391], [4.829134, 3.796319, 7.084023], [3.440708, 3.632517, 9.084745], [1.050484, 0.84515, 7.132964], [5.751812, 2.709356, 9.084745], [4.532993, 6.173033, 7.132964], [1.858566, -0.349718, 9.096857], [6.800966, 5.357274, 7.109492], [5.397738, 5.133138, 9.122391], [2.960709, 2.289972, 7.084023], [1.518688, 2.113989, 9.122391], [5.199456, 1.425042, 7.084023], [3.796779, 1.169461, 9.084745]]}, "relaxed_by_dft_angstrom": {"symbols": ["Co", "Co", "Co", "Co", "Co", "Co", "Co", "Co", "Co", "Co", "Co", "Co", "Co", "Co", "Co", "Co", "Co", "Co", "Co", "Co", "Co", "Co", "Co", "Co", "Co", "Co", "Co", "Co", "Co", "Co", "Co", "Co", "Co", "Co", "Co", "Co", "Co", "Co", "Co", "Co", "Co", "Co", "Co", "Co", "Co", "Co", "Co", "Co", "Co", "Co", "Co", "Co", "Co", "Co", "Co", "Co", "Co", "Co", "Co", "Co", "Co", "Co", "Co", "Co", "Co", "Co", "Co", "Co", "Co", "Co", "Co", "Co", "Co", "Co", "Co", "Co", "Co", "Co", "Co", "Co", "Co", "Co", "Co", "Co"], "cell": [[6.178, 2.140122, 0.0], [1.2356, 6.420366, 0.0], [1.2356, -3.56687, 24.167073]], "positions": [[3.113488, 3.237392, 21.178122], [8.104955, 4.732617, 19.207993], [3.109112, -1.064983, 21.14821], [1.845696, -1.74068, 19.164713], [4.302576, 1.083643, 21.178122], [3.06961, 0.334617, 19.164713], [5.573234, 3.190298, 21.178122], [4.329766, 2.503778, 19.206269], [5.565366, -1.063092, 21.175832], [5.608003, 4.540315, 19.207993], [6.791856, 1.065032, 21.14821], [5.454341, 0.378523, 19.207993], [8.030731, 3.231041, 21.14821], [6.838393, 2.497031, 19.164713], [0.619379, 0.366729, 1.002921], [8.040153, 4.640826, 23.198422], [1.853692, 2.502887, 0.995248], [1.855358, -1.77269, 23.206095], [3.093298, 4.639257, 1.002921], [3.0925, 0.358989, 23.206095], [4.334221, 6.785591, 1.002921], [4.329766, 2.503778, 23.218346], [4.329766, 2.503778, 0.982997], [4.325311, -1.778036, 23.198422], [5.567032, 4.648567, 0.995248], [5.566234, 0.368299, 23.198422], [6.804175, 6.780246, 0.995248], [6.805841, 2.504668, 23.206095], [0.554578, 0.274939, 4.99335], [5.546044, 1.770163, 3.023222], [1.821139, 2.510525, 5.03663], [0.628802, 1.776515, 3.053133], [3.205192, 4.629032, 4.99335], [1.867677, 3.942524, 3.053133], [3.051529, 0.467241, 4.99335], [3.094166, 6.070648, 3.025511], [4.329766, 2.503778, 4.995074], [3.086298, 1.817257, 3.023222], [5.589923, 4.672939, 5.03663], [4.356956, 3.923913, 3.023222], [6.813837, 6.748235, 5.03663], [5.55042, 6.072539, 3.053133], [1.356725, -1.678507, 15.106758], [6.203522, 0.234343, 17.076887], [4.869883, 3.839346, 15.13667], [3.459219, 3.588715, 17.120167], [7.136722, 2.889405, 15.106758], [5.704623, 2.715225, 17.120167], [3.260251, -0.119931, 15.106758], [1.858566, -0.349718, 17.078611], [6.800966, 5.357274, 15.109048], [4.122676, -1.15915, 17.076887], [2.903072, 2.303748, 15.13667], [7.6055, 4.155896, 17.076887], [5.216344, 1.368239, 15.13667], [3.825457, 1.207394, 17.120167], [2.563706, 4.741177, 11.114885], [6.095826, 0.266379, 13.086458], [4.854928, 3.8263, 11.122559], [3.44701, 3.619842, 13.078785], [7.15044, 2.914531, 11.114885], [5.737685, 2.710235, 13.078785], [3.275152, -0.144374, 11.114885], [1.858566, -0.349718, 13.066533], [6.800966, 5.357274, 11.13481], [5.384381, 5.15193, 13.086458], [2.921848, 2.29732, 11.122559], [1.509092, 2.093025, 13.086458], [5.212523, 1.387713, 11.122559], [3.804604, 1.181256, 13.078785], [2.45601, 4.773212, 7.124457], [7.302807, 6.686062, 9.094585], [4.834076, 3.800162, 7.081176], [3.443188, 3.639317, 9.064674], [1.054032, 0.851659, 7.124457], [5.756461, 2.703808, 9.064674], [4.536856, 6.166706, 7.124457], [1.858566, -0.349718, 9.092295], [6.800966, 5.357274, 7.122733], [5.399281, 5.127486, 9.094585], [2.95491, 2.292331, 7.081176], [1.52281, 2.118151, 9.094585], [5.200313, 1.418841, 7.081176], [3.78965, 1.168209, 9.064674]]}}, {"cell": "Σ7(0001) twist boundary with one Pt", "site": "in place of one Co, 0.0 Å from site 4, with like sites only 2.50 Å apart, 12 neighbours at 2.50–2.55 Å and the next at 3.39, +0.4 µB", "energy_from_the_grain_eV": 0.083, "dft_version": "0.2.0", "k_mesh": [5, 5, 2], "energy_eV": -438451.6057333375, "stress_GPa": [[-2.8812, -0.0017, 0.0516], [-0.0017, -2.9187, -0.1148], [0.0516, -0.1148, -4.3256]], "total_site_moment_bohr_magnetons": 158.53, "start_made_by": "relaxation in the learned potential PET-OMat", "start_angstrom": {"symbols": ["Co", "Co", "Co", "Co", "Co", "Co", "Co", "Co", "Co", "Co", "Co", "Co", "Co", "Co", "Co", "Co", "Co", "Co", "Co", "Co", "Co", "Co", "Co", "Co", "Co", "Co", "Co", "Co", "Co", "Co", "Co", "Co", "Co", "Co", "Co", "Co", "Co", "Co", "Co", "Co", "Co", "Co", "Co", "Co", "Pt", "Co", "Co", "Co", "Co", "Co", "Co", "Co", "Co", "Co", "Co", "Co", "Co", "Co", "Co", "Co", "Co", "Co", "Co", "Co", "Co", "Co", "Co", "Co", "Co", "Co", "Co", "Co", "Co", "Co", "Co", "Co", "Co", "Co", "Co", "Co", "Co", "Co", "Co", "Co"], "cell": [[6.178, 2.140122, 0.0], [1.2356, 6.420366, 0.0], [1.2356, -3.56687, 24.167073]], "positions": [[3.110192, 3.240266, 21.199008], [8.095602, 4.734763, 19.224692], [3.104953, -1.059094, 21.174247], [1.839, -1.735316, 19.198362], [4.301932, 1.084534, 21.198433], [3.068772, 0.338027, 19.186124], [5.571677, 3.192728, 21.206179], [4.324046, 2.502769, 19.238662], [5.56439, -1.057338, 21.19474], [5.598063, 4.541289, 19.249334], [6.787757, 1.068524, 21.173632], [5.454634, 0.385217, 19.22077], [8.032776, 3.237981, 21.175223], [6.84686, 2.502542, 19.205595], [0.61723, 0.370641, 1.014556], [8.036785, 4.645353, 23.216099], [1.851552, 2.506769, 1.006966], [1.852875, -1.769788, 23.223396], [3.091619, 4.643456, 1.015143], [3.090553, 0.363065, 23.224832], [4.331917, 6.789626, 1.014157], [4.326187, 2.506537, 23.235259], [4.327695, 2.507654, 0.994856], [4.323254, -1.774143, 23.215766], [5.565483, 4.652505, 1.006928], [5.563241, 0.371876, 23.2168], [6.802219, 6.78432, 1.007244], [6.804417, 2.507916, 23.224751], [0.550419, 0.277482, 4.995862], [5.543515, 1.77272, 3.029163], [1.820119, 2.513799, 5.037666], [0.626684, 1.77949, 3.05995], [3.20433, 4.630949, 4.991671], [1.865044, 3.945536, 3.058733], [3.045875, 0.470576, 4.99455], [3.091126, 6.074269, 3.031425], [4.328446, 2.506309, 4.995084], [3.084066, 1.820765, 3.029077], [5.588502, 4.67676, 5.0363], [4.355219, 3.92676, 3.028551], [6.810799, 6.750326, 5.036823], [5.546986, 6.076225, 3.058772], [1.317308, -1.662874, 15.099809], [6.209987, 0.224878, 17.090275], [4.874491, 3.832897, 15.148844], [3.431278, 3.572761, 17.187931], [7.183107, 2.857142, 15.106142], [5.72182, 2.66489, 17.192796], [3.270146, -0.084688, 15.112239], [1.867558, -0.358294, 17.101624], [6.839875, 5.37898, 15.108343], [4.153253, -1.123723, 17.146099], [2.869382, 2.283647, 15.142139], [7.607438, 4.139298, 17.090964], [5.225797, 1.326264, 15.140797], [3.820516, 1.205944, 17.135607], [2.569946, 4.746027, 11.09884], [6.101201, 0.266463, 13.068094], [4.863453, 3.826686, 11.103005], [3.427028, 3.61784, 13.031376], [7.162147, 2.913899, 11.100334], [5.761139, 2.688424, 13.030794], [3.283102, -0.140593, 11.099521], [1.871129, -0.347916, 13.053213], [6.814809, 5.357152, 11.117636], [5.403653, 5.177484, 13.034998], [2.928173, 2.295618, 11.108345], [1.515947, 2.088038, 13.074237], [5.217677, 1.384492, 11.107325], [3.806798, 1.183346, 13.068281], [2.464075, 4.773766, 7.118921], [7.310222, 6.687059, 9.082622], [4.84332, 3.799654, 7.077526], [3.450156, 3.639646, 9.055094], [1.064593, 0.851739, 7.118804], [5.765832, 2.704212, 9.056021], [4.547543, 6.167177, 7.117093], [1.867659, -0.34909, 9.079582], [6.808663, 5.35796, 7.117232], [5.407287, 5.129102, 9.084517], [2.962047, 2.293646, 7.075373], [1.530481, 2.11862, 9.08209], [5.20897, 1.421218, 7.076638], [3.797217, 1.169577, 9.051791]]}, "relaxed_by_dft_angstrom": {"symbols": ["Co", "Co", "Co", "Co", "Co", "Co", "Co", "Co", "Co", "Co", "Co", "Co", "Co", "Co", "Co", "Co", "Co", "Co", "Co", "Co", "Co", "Co", "Co", "Co", "Co", "Co", "Co", "Co", "Co", "Co", "Co", "Co", "Co", "Co", "Co", "Co", "Co", "Co", "Co", "Co", "Co", "Co", "Co", "Co", "Pt", "Co", "Co", "Co", "Co", "Co", "Co", "Co", "Co", "Co", "Co", "Co", "Co", "Co", "Co", "Co", "Co", "Co", "Co", "Co", "Co", "Co", "Co", "Co", "Co", "Co", "Co", "Co", "Co", "Co", "Co", "Co", "Co", "Co", "Co", "Co", "Co", "Co", "Co", "Co"], "cell": [[6.178, 2.140122, 0.0], [1.2356, 6.420366, 0.0], [1.2356, -3.56687, 24.167073]], "positions": [[3.108439, 3.244239, 21.204628], [8.090289, 4.744713, 19.232899], [3.100145, -1.054154, 21.174252], [1.832913, -1.730361, 19.196082], [4.299906, 1.086732, 21.202411], [3.065031, 0.347981, 19.179929], [5.569353, 3.199618, 21.212067], [4.321243, 2.512367, 19.241056], [5.561826, -1.052419, 21.194225], [5.596029, 4.548023, 19.248041], [6.785291, 1.075016, 21.176289], [5.45323, 0.397442, 19.219725], [8.032127, 3.241855, 21.180717], [6.847509, 2.511225, 19.208729], [0.616132, 0.371182, 1.017221], [8.035044, 4.646729, 23.213057], [1.850741, 2.507698, 1.010639], [1.853159, -1.76711, 23.219796], [3.091465, 4.643188, 1.01808], [3.089101, 0.364656, 23.22142], [4.33143, 6.790194, 1.016355], [4.324811, 2.508032, 23.232028], [4.326688, 2.50802, 0.998714], [4.321791, -1.772719, 23.210904], [5.56513, 4.652339, 1.011014], [5.563008, 0.374248, 23.213687], [6.801555, 6.784592, 1.010571], [6.803567, 2.508967, 23.221916], [0.551088, 0.274309, 4.994478], [5.544075, 1.772611, 3.025876], [1.819863, 2.513262, 5.037556], [0.626397, 1.779544, 3.056825], [3.206942, 4.631547, 4.992931], [1.864956, 3.944701, 3.056171], [3.045599, 0.471123, 4.993244], [3.091514, 6.073185, 3.028688], [4.329064, 2.505181, 4.99732], [3.084673, 1.81981, 3.02513], [5.589319, 4.675483, 5.037639], [4.35465, 3.926048, 3.02541], [6.811299, 6.748455, 5.039082], [5.54808, 6.075454, 3.055827], [1.315472, -1.665646, 15.102633], [6.209477, 0.211289, 17.095169], [4.872558, 3.829217, 15.117173], [3.445481, 3.572062, 17.184867], [7.188222, 2.854622, 15.109052], [5.721711, 2.657545, 17.191149], [3.277942, -0.084571, 15.104618], [1.873982, -0.366658, 17.106872], [6.838651, 5.377604, 15.103325], [4.155253, -1.12895, 17.136548], [2.862609, 2.284951, 15.13916], [7.605325, 4.134971, 17.105335], [5.230075, 1.329017, 15.134637], [3.821887, 1.206383, 17.134175], [2.56973, 4.744968, 11.094327], [6.105204, 0.262626, 13.076115], [4.864194, 3.822576, 11.098468], [3.429654, 3.614737, 13.042579], [7.163549, 2.912657, 11.094947], [5.763293, 2.683808, 13.039441], [3.281827, -0.144275, 11.095766], [1.873016, -0.352812, 13.064133], [6.817126, 5.353024, 11.110922], [5.406085, 5.176381, 13.046857], [2.931035, 2.2921, 11.101879], [1.518754, 2.083622, 13.07844], [5.216398, 1.379391, 11.101353], [3.809359, 1.1828, 13.074127], [2.461788, 4.774674, 7.117702], [7.310719, 6.685415, 9.082772], [4.841346, 3.799579, 7.078849], [3.449255, 3.637332, 9.060548], [1.066071, 0.852423, 7.115243], [5.76538, 2.703743, 9.061362], [4.547629, 6.165908, 7.113888], [1.867353, -0.351479, 9.078596], [6.807855, 5.356753, 7.115495], [5.405645, 5.129702, 9.091004], [2.962597, 2.293776, 7.072517], [1.528181, 2.116823, 9.08449], [5.208663, 1.422337, 7.07571], [3.798212, 1.169587, 9.05342]]}}, {"cell": "Σ7(0001) twist boundary with one Pt", "site": "in place of one Co, 0.1 Å from site 1, with like sites only 2.26 Å apart, 13 neighbours at 2.38–3.02 Å and the next at 3.42, +0.4 µB", "energy_from_the_grain_eV": 0.205, "dft_version": "0.2.0", "k_mesh": [5, 5, 2], "energy_eV": -438451.48183600296, "stress_GPa": [[-2.6829, -0.0307, 0.0739], [-0.0307, -2.6972, 0.2076], [0.0739, 0.2076, -4.4257]], "total_site_moment_bohr_magnetons": 158.38, "start_made_by": "relaxation in the learned potential PET-OMat", "start_angstrom": {"symbols": ["Co", "Co", "Co", "Co", "Co", "Co", "Co", "Co", "Co", "Co", "Co", "Co", "Co", "Co", "Co", "Co", "Co", "Co", "Co", "Co", "Co", "Co", "Co", "Co", "Co", "Co", "Co", "Co", "Pt", "Co", "Co", "Co", "Co", "Co", "Co", "Co", "Co", "Co", "Co", "Co", "Co", "Co", "Co", "Co", "Co", "Co", "Co", "Co", "Co", "Co", "Co", "Co", "Co", "Co", "Co", "Co", "Co", "Co", "Co", "Co", "Co", "Co", "Co", "Co", "Co", "Co", "Co", "Co", "Co", "Co", "Co", "Co", "Co", "Co", "Co", "Co", "Co", "Co", "Co", "Co", "Co", "Co", "Co", "Co"], "cell": [[6.178, 2.140122, 0.0], [1.2356, 6.420366, 0.0], [1.2356, -3.56687, 24.167073]], "positions": [[3.103938, 3.234517, 21.172416], [8.094225, 4.732857, 19.210544], [3.098112, -1.066937, 21.141289], [1.834284, -1.742555, 19.16702], [4.292233, 1.081096, 21.171403], [3.060383, 0.335037, 19.163157], [5.563642, 3.186978, 21.17204], [4.321311, 2.500113, 19.207183], [5.553455, -1.066706, 21.169229], [5.592392, 4.534747, 19.206847], [6.779864, 1.061455, 21.142244], [5.4414, 0.372082, 19.205207], [8.02083, 3.228379, 21.142861], [6.831151, 2.493356, 19.166308], [0.60757, 0.363576, 0.979558], [8.027449, 4.637518, 23.184829], [1.8404, 2.501737, 0.977406], [1.843533, -1.775463, 23.192999], [3.0825, 4.635249, 0.985908], [3.08123, 0.355409, 23.191869], [4.32179, 6.782136, 0.983201], [4.318093, 2.499185, 23.205723], [4.316034, 2.49995, 0.962671], [4.312259, -1.78185, 23.184193], [5.553351, 4.643329, 0.97402], [5.553566, 0.364279, 23.18403], [6.793055, 6.776143, 0.973111], [6.793814, 2.500705, 23.19279], [0.567497, 0.290319, 5.073017], [5.51721, 1.756376, 2.976503], [1.833717, 2.537799, 5.02139], [0.615939, 1.78928, 3.015247], [3.209262, 4.583433, 4.985333], [1.855306, 3.93675, 3.031195], [3.104, 0.452956, 4.95702], [3.095756, 6.057187, 2.989216], [4.266376, 2.488664, 4.98595], [3.073425, 1.815283, 2.994923], [5.552736, 4.704851, 5.017688], [4.340104, 3.915867, 2.999414], [6.771796, 6.698931, 5.02911], [5.542285, 6.064253, 3.014512], [1.371763, -1.673519, 15.121191], [6.217919, 0.239884, 17.088378], [4.884925, 3.845903, 15.150998], [3.473071, 3.594115, 17.129767], [7.150718, 2.893839, 15.118337], [5.713391, 2.720616, 17.125826], [3.273693, -0.114399, 15.121466], [1.870092, -0.346995, 17.085821], [6.817114, 5.36294, 15.123767], [4.140566, -1.150885, 17.084395], [2.918386, 2.309596, 15.151849], [7.619543, 4.155448, 17.083357], [5.231336, 1.373332, 15.152208], [3.837775, 1.20991, 17.128371], [2.576222, 4.740524, 11.143481], [6.111115, 0.274249, 13.109425], [4.869643, 3.841016, 11.14763], [3.462972, 3.626713, 13.100869], [7.167445, 2.922649, 11.149023], [5.750591, 2.717036, 13.0978], [3.297153, -0.135426, 11.142594], [1.874881, -0.344456, 13.085352], [6.811679, 5.368717, 11.165357], [5.399876, 5.158495, 13.109711], [2.948284, 2.303995, 11.152911], [1.525284, 2.101356, 13.106866], [5.229278, 1.391135, 11.149125], [3.820049, 1.187593, 13.102369], [2.485084, 4.78268, 7.14629], [7.318261, 6.695868, 9.109736], [4.859206, 3.797232, 7.088269], [3.463627, 3.644766, 9.079488], [1.0832, 0.859052, 7.320017], [5.755387, 2.707845, 9.1198], [4.547609, 6.175759, 7.124833], [1.888236, -0.36013, 9.154453], [6.817108, 5.35467, 7.131019], [5.418313, 5.136091, 9.104362], [2.957846, 2.303811, 7.094019], [1.546499, 2.150288, 9.159188], [5.209053, 1.411055, 7.099164], [3.801567, 1.172362, 9.078839]]}, "relaxed_by_dft_angstrom": {"symbols": ["Co", "Co", "Co", "Co", "Co", "Co", "Co", "Co", "Co", "Co", "Co", "Co", "Co", "Co", "Co", "Co", "Co", "Co", "Co", "Co", "Co", "Co", "Co", "Co", "Co", "Co", "Co", "Co", "Pt", "Co", "Co", "Co", "Co", "Co", "Co", "Co", "Co", "Co", "Co", "Co", "Co", "Co", "Co", "Co", "Co", "Co", "Co", "Co", "Co", "Co", "Co", "Co", "Co", "Co", "Co", "Co", "Co", "Co", "Co", "Co", "Co", "Co", "Co", "Co", "Co", "Co", "Co", "Co", "Co", "Co", "Co", "Co", "Co", "Co", "Co", "Co", "Co", "Co", "Co", "Co", "Co", "Co", "Co", "Co"], "cell": [[6.178, 2.140122, 0.0], [1.2356, 6.420366, 0.0], [1.2356, -3.56687, 24.167073]], "positions": [[3.103834, 3.232053, 21.187218], [8.096711, 4.7345, 19.209732], [3.09984, -1.067766, 21.1459], [1.833912, -1.740446, 19.17147], [4.293504, 1.080584, 21.178294], [3.060338, 0.332359, 19.161067], [5.564299, 3.189663, 21.178987], [4.323022, 2.499066, 19.206104], [5.555163, -1.066435, 21.17593], [5.59699, 4.531809, 19.203772], [6.780253, 1.061976, 21.150687], [5.439908, 0.370187, 19.206964], [8.021896, 3.226446, 21.148792], [6.832689, 2.492493, 19.163739], [0.611983, 0.37384, 0.980844], [8.032055, 4.64271, 23.179482], [1.844921, 2.509731, 0.988518], [1.848198, -1.770577, 23.183742], [3.084135, 4.645803, 0.996493], [3.083075, 0.358936, 23.186614], [4.324586, 6.79036, 0.995145], [4.320754, 2.502549, 23.196283], [4.323138, 2.506884, 0.975119], [4.315546, -1.778144, 23.18166], [5.561577, 4.6507, 0.982268], [5.556806, 0.369458, 23.182095], [6.796897, 6.786925, 0.986507], [6.797496, 2.50584, 23.189003], [0.582386, 0.320767, 5.112738], [5.529711, 1.771808, 2.981468], [1.839666, 2.566836, 5.026136], [0.615416, 1.802159, 3.022667], [3.233566, 4.625813, 4.964605], [1.859737, 3.944454, 3.013807], [3.118662, 0.487281, 4.95528], [3.090758, 6.081166, 2.998783], [4.279648, 2.517667, 4.97827], [3.079354, 1.830371, 2.980544], [5.572037, 4.728405, 5.001805], [4.334607, 3.935297, 2.97534], [6.785861, 6.719944, 5.026068], [5.544922, 6.07837, 2.999156], [1.368123, -1.675592, 15.119372], [6.217986, 0.241124, 17.091122], [4.882195, 3.845945, 15.148879], [3.472775, 3.596267, 17.136483], [7.149409, 2.89463, 15.108406], [5.712558, 2.722645, 17.124838], [3.27031, -0.11516, 15.117672], [1.869294, -0.345565, 17.088671], [6.814513, 5.362732, 15.122981], [4.139312, -1.146079, 17.08463], [2.917271, 2.308993, 15.15023], [7.615922, 4.157542, 17.083359], [5.229151, 1.374147, 15.15068], [3.836328, 1.213718, 17.130265], [2.56473, 4.725927, 11.138339], [6.108934, 0.272714, 13.114108], [4.862622, 3.836428, 11.13778], [3.462367, 3.622812, 13.110764], [7.161797, 2.9124, 11.140617], [5.745685, 2.712747, 13.096617], [3.290266, -0.138402, 11.140925], [1.872361, -0.35117, 13.086438], [6.79901, 5.35592, 11.164692], [5.397812, 5.153213, 13.116359], [2.947474, 2.295579, 11.150461], [1.524465, 2.098738, 13.107693], [5.227547, 1.380459, 11.139516], [3.816672, 1.182225, 13.107732], [2.472506, 4.74535, 7.11765], [7.313048, 6.688153, 9.109756], [4.865558, 3.774668, 7.057436], [3.461236, 3.627748, 9.060934], [1.094284, 0.831645, 7.380909], [5.735544, 2.688832, 9.132871], [4.530248, 6.139996, 7.099732], [1.885545, -0.39201, 9.165926], [6.807657, 5.327648, 7.124347], [5.415404, 5.1181, 9.097063], [2.952263, 2.277231, 7.088468], [1.542592, 2.149267, 9.184922], [5.184659, 1.382896, 7.101684], [3.78574, 1.146701, 9.077877]]}}, {"cell": "Σ7(0001) twist boundary with one Pt", "site": "in place of one Co, 0.0 Å from site 3, 12 neighbours at 2.48–2.55 Å and the next at 3.50, +0.4 µB", "energy_from_the_grain_eV": 0.23, "dft_version": "0.2.0", "k_mesh": [5, 5, 2], "energy_eV": -438451.4544567908, "stress_GPa": [[-2.7542, -0.0025, 0.0102], [-0.0025, -2.7476, -0.0293], [0.0102, -0.0293, -4.5126]], "total_site_moment_bohr_magnetons": 158.27, "start_made_by": "relaxation in the learned potential PET-OMat", "start_angstrom": {"symbols": ["Co", "Co", "Co", "Co", "Co", "Co", "Co", "Co", "Co", "Co", "Co", "Co", "Co", "Co", "Co", "Co", "Co", "Co", "Co", "Co", "Co", "Co", "Co", "Co", "Co", "Co", "Co", "Co", "Co", "Co", "Co", "Co", "Co", "Co", "Co", "Co", "Pt", "Co", "Co", "Co", "Co", "Co", "Co", "Co", "Co", "Co", "Co", "Co", "Co", "Co", "Co", "Co", "Co", "Co", "Co", "Co", "Co", "Co", "Co", "Co", "Co", "Co", "Co", "Co", "Co", "Co", "Co", "Co", "Co", "Co", "Co", "Co", "Co", "Co", "Co", "Co", "Co", "Co", "Co", "Co", "Co", "Co", "Co", "Co"], "cell": [[6.178, 2.140122, 0.0], [1.2356, 6.420366, 0.0], [1.2356, -3.56687, 24.167073]], "positions": [[3.116, 3.238376, 21.170952], [8.108097, 4.734895, 19.206618], [3.1118, -1.064525, 21.140428], [1.848235, -1.739455, 19.163969], [4.304586, 1.084513, 21.170952], [3.071398, 0.335389, 19.163969], [5.575594, 3.19079, 21.170952], [4.33206, 2.50456, 19.205891], [5.56766, -1.06231, 21.169245], [5.611168, 4.539614, 19.206618], [6.793672, 1.065634, 21.140428], [5.454915, 0.379292, 19.206618], [8.033108, 3.232326, 21.140428], [6.840948, 2.497379, 19.163969], [0.621442, 0.373582, 0.979725], [8.042788, 4.640601, 23.184934], [1.852697, 2.502247, 0.976925], [1.857018, -1.770863, 23.189913], [3.09045, 4.636803, 0.979725], [3.094204, 0.358699, 23.189913], [4.341888, 6.783537, 0.979725], [4.33206, 2.50456, 23.204203], [4.33206, 2.50456, 0.95992], [4.326562, -1.777047, 23.184934], [5.569738, 4.652908, 0.976925], [5.569229, 0.36988, 23.184934], [6.809345, 6.778891, 0.976925], [6.809357, 2.505476, 23.189913], [0.629948, 0.280508, 4.958904], [5.569538, 1.763001, 2.975709], [1.78778, 2.488933, 5.061724], [0.626939, 1.787902, 3.041035], [3.166803, 4.690706, 4.958904], [1.862864, 3.934403, 3.041035], [3.02143, 0.402344, 4.958904], [3.09646, 6.07143, 2.970771], [4.33206, 2.50456, 5.030777], [3.071113, 1.803651, 2.975709], [5.590667, 4.715783, 5.061724], [4.355529, 3.947027, 2.975709], [6.853333, 6.729328, 5.061724], [5.563977, 6.071617, 3.041035], [1.359633, -1.677936, 15.119719], [6.207386, 0.234771, 17.083972], [4.872311, 3.840423, 15.149275], [3.461777, 3.588874, 17.126348], [7.138526, 2.889761, 15.119719], [5.706246, 2.716089, 17.126348], [3.26242, -0.118512, 15.119719], [1.86086, -0.348936, 17.08468], [6.80326, 5.358056, 15.122421], [4.124491, -1.156831, 17.083972], [2.905044, 2.304499, 15.149275], [7.606703, 4.155495, 17.083972], [5.218826, 1.368757, 15.149275], [3.828157, 1.208716, 17.126348], [2.566544, 4.745735, 11.142349], [6.098771, 0.266722, 13.106513], [4.858929, 3.828692, 11.15007], [3.449411, 3.620627, 13.097918], [7.155732, 2.912953, 11.142349], [5.739927, 2.710922, 13.097918], [3.273903, -0.145009, 11.142349], [1.86086, -0.348936, 13.088317], [6.80326, 5.358056, 11.161816], [5.386729, 5.153496, 13.106513], [2.921894, 2.298775, 11.15007], [1.51068, 2.093462, 13.106513], [5.215357, 1.386212, 11.15007], [3.806842, 1.18213, 13.097918], [2.473651, 4.764501, 7.13548], [7.315657, 6.681476, 9.12552], [4.840847, 3.826664, 7.166241], [3.442906, 3.641853, 9.106937], [1.040431, 0.843896, 7.13548], [5.761563, 2.705943, 9.106937], [4.539697, 6.185526, 7.13548], [1.86086, -0.348936, 9.106223], [6.80326, 5.358056, 7.150507], [5.400945, 5.140093, 9.12552], [2.93269, 2.28413, 7.166241], [1.515177, 2.112475, 9.12552], [5.222643, 1.402885, 7.166241], [3.791712, 1.165883, 9.106937]]}, "relaxed_by_dft_angstrom": {"symbols": ["Co", "Co", "Co", "Co", "Co", "Co", "Co", "Co", "Co", "Co", "Co", "Co", "Co", "Co", "Co", "Co", "Co", "Co", "Co", "Co", "Co", "Co", "Co", "Co", "Co", "Co", "Co", "Co", "Co", "Co", "Co", "Co", "Co", "Co", "Co", "Co", "Pt", "Co", "Co", "Co", "Co", "Co", "Co", "Co", "Co", "Co", "Co", "Co", "Co", "Co", "Co", "Co", "Co", "Co", "Co", "Co", "Co", "Co", "Co", "Co", "Co", "Co", "Co", "Co", "Co", "Co", "Co", "Co", "Co", "Co", "Co", "Co", "Co", "Co", "Co", "Co", "Co", "Co", "Co", "Co", "Co", "Co", "Co", "Co"], "cell": [[6.178, 2.140122, 0.0], [1.2356, 6.420366, 0.0], [1.2356, -3.56687, 24.167073]], "positions": [[3.115661, 3.237963, 21.177758], [8.108487, 4.737694, 19.207175], [3.111535, -1.064149, 21.143229], [1.848661, -1.738677, 19.163712], [4.305114, 1.084425, 21.177758], [3.07051, 0.335369, 19.163712], [5.575406, 3.191291, 21.177758], [4.33206, 2.50456, 19.205691], [5.56766, -1.06231, 21.177024], [5.613398, 4.537877, 19.207175], [6.79413, 1.065676, 21.143229], [5.452295, 0.37823, 19.207175], [8.032915, 3.231908, 21.143229], [6.841409, 2.49662, 19.163712], [0.619249, 0.375142, 0.989542], [8.043156, 4.63931, 23.181446], [1.853826, 2.502975, 0.983734], [1.857436, -1.770179, 23.184078], [3.090195, 4.634123, 0.989542], [3.093404, 0.35872, 23.184078], [4.344336, 6.784657, 0.989542], [4.33206, 2.50456, 23.202135], [4.33206, 2.50456, 0.960068], [4.32526, -1.776719, 23.181446], [5.569804, 4.651566, 0.983734], [5.570164, 0.370844, 23.181446], [6.80815, 6.779504, 0.983734], [6.80974, 2.504772, 23.184078], [0.631076, 0.27314, 4.956379], [5.568274, 1.762135, 2.972532], [1.788064, 2.497058, 5.058127], [0.628136, 1.790716, 3.031243], [3.172618, 4.695368, 4.956379], [1.859829, 3.934034, 3.031243], [3.014485, 0.40505, 4.956379], [3.09646, 6.07143, 2.963508], [4.33206, 2.50456, 5.05034], [3.070994, 1.805179, 2.972532], [5.597562, 4.711475, 5.058127], [4.356911, 3.946365, 2.972532], [6.846154, 6.725511, 5.058127], [5.565815, 6.069174, 3.031243], [1.359088, -1.678373, 15.118142], [6.208395, 0.234056, 17.085838], [4.871866, 3.840471, 15.14802], [3.462195, 3.588434, 17.127878], [7.13842, 2.890451, 15.118142], [5.705656, 2.715948, 17.127878], [3.263072, -0.118765, 15.118142], [1.86086, -0.348936, 17.086428], [6.80326, 5.358056, 15.12301], [4.124606, -1.155601, 17.085838], [2.905224, 2.30409, 15.14802], [7.605579, 4.15498, 17.085838], [5.21909, 1.369118, 15.14802], [3.828329, 1.209297, 17.127878], [2.567826, 4.747328, 11.141559], [6.099305, 0.266808, 13.109255], [4.859828, 3.826895, 11.144817], [3.449837, 3.620849, 13.10067], [7.156471, 2.911048, 11.141559], [5.739906, 2.710443, 13.10067], [3.271883, -0.144696, 11.141559], [1.86086, -0.348936, 13.094643], [6.80326, 5.358056, 11.159956], [5.386388, 5.153915, 13.109255], [2.923, 2.300453, 11.144817], [1.510487, 2.092957, 13.109255], [5.213352, 1.386331, 11.144817], [3.806437, 1.182387, 13.10067], [2.470064, 4.753331, 7.122699], [7.321999, 6.680308, 9.134062], [4.834105, 3.830098, 7.16713], [3.440536, 3.639868, 9.109044], [1.03255, 0.852588, 7.122699], [5.761027, 2.708988, 9.109044], [4.551165, 6.188005, 7.122699], [1.86086, -0.348936, 9.086392], [6.80326, 5.358056, 7.154905], [5.398786, 5.146171, 9.134062], [2.933088, 2.276574, 7.16713], [1.510994, 2.107566, 9.134062], [5.228988, 1.407007, 7.16713], [3.794616, 1.164824, 9.109044]]}}], "run_times": ["r²SCAN lattice constants in the DFT code (2 atoms): 114 s on 16 vCPUs (AMD EPYC).", "r²SCAN equation of state in the DFT code (2 atoms): 35 s on 16 vCPUs (AMD EPYC).", "vibrations with the learned potential PET-OMat (96 atoms): 72 s on 16 vCPUs (AMD EPYC).", "search for sites, and vibrations, with the learned potential PET-OMat, 4 runs (80 to 96 atoms): 60 to 246 s each on 16 vCPUs (AMD EPYC, Intel Xeon).", "r²SCAN relaxation, 13 runs (80 to 96 atoms): 153 to 2,609 s each on 60 vCPUs (AMD EPYC).", "search for the boundary's structure with the learned potential PET-OMat, 3 runs (80 to 96 atoms): 78 to 117 s each on 16 vCPUs (Intel Xeon).", "r²SCAN relaxation (84 atoms): 2,105 s on 16 vCPUs (Intel Xeon)."]}